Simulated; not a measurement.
{"series": "A free film of polar orthorhombic (Pca2₁) Hf0.5Zr0.5O2 with (100) faces, 6 layers of cations thick, at its crystal's own lattice, with both faces ended alike", "what_changes": "the ending", "about": "These values are gathered from the members' own records, and the series may have further members that aren't given here. A pair of members is compared in the methods that have both. The methods disagree on it if two put it in opposite orders, each by more than any stated margin, and it's otherwise too close to tell if one is within that margin. Signs are counted likewise. A percentage is null where the mean size is within the margin. Agreement between methods doesn't show that they're right.", "quantities": [{"quantity": "the film's gap, in eV", "methods_and_checks": [{"for": ["bare"], "about": "Single points, in VASP unless another code is named, on r²SCAN+rVV10 structures that the learned potential PET-MAD searched, at 0 K with static nuclei. One-shot HSE06 is HSE06's energy and levels on r²SCAN+rVV10's orbitals, without self-consistency. The crystals' ionisation energies in HSE06, one-shot or self-consistent, against 9 from photoemission on oxides and GaN: 7% off on average (our mark is 10%), and 3 are too large in size; the changes between them are 71% off (mark 50%), and 24 of 27 go the right way. This missed our marks. A search with twice the effort, from another seed, found a lower form, by over 0.02 J/m², in 0 of 40 bare films that keep their phase. The largest gain was 0.00 J/m², or 0% of their mean surface energy. The records give the forms so found, but a film with no such start may have missed as much. One-shot gaps are wider than self-consistent ones by 10% in TiO2, 32% in CeO2, and within 5% of them in our other compounds that had both."}, {"for": ["1 × (H2O taken up) on each face", "2 × (H2O taken up) on each face", "3 × (H2O taken up) on each face", "4 × (H2O taken up) on each face", "1 × (HF taken up) on each face", "2 × (HF taken up) on each face", "1 × (HCl taken up) on each face", "2 × (HCl taken up) on each face", "1 × (NH3 taken up) on each face", "2 × (NH3 taken up) on each face", "1 × (O replaced by NH) on each face", "2 × (O replaced by NH) on each face"], "about": "Single points, in VASP unless another code is named, on r²SCAN+rVV10 structures that the learned potential PET-MAD searched, at 0 K with static nuclei. One-shot HSE06 is HSE06's energy and levels on r²SCAN+rVV10's orbitals, without self-consistency. The crystals' ionisation energies in HSE06, one-shot or self-consistent, against 9 from photoemission on oxides and GaN: 7% off on average (our mark is 10%), and 3 are too large in size; the changes between them are 71% off (mark 50%), and 24 of 27 go the right way. This missed our marks. A search with twice the effort, from another seed, found a lower form, by over 0.02 J/m², in 3 of 34 films with an ending or moved ions that keep their phase. The largest gain was 0.09 J/m², or 8% of their mean surface energy. The records give the forms so found, but a film with no such start may have missed as much. With hydrogen on the faces, the levels depend on which of several nearly tied arrangements is lowest. In 33 of our first 94 watered films with several forms, those within 0.1 eV of each other differed by over 0.5 eV in the vacuum's step, and by up to 1.9 eV, or 30% of an ionisation energy. One-shot gaps are wider than self-consistent ones by 10% in TiO2, 32% in CeO2, and within 5% of them in our other compounds that had both."}, {"for": ["1 × (O replaced by 2 F) on each face", "2 × (O replaced by 2 F) on each face", "1 × (3 O replaced by 2 N) on each face", "1 × (O added as a peroxide) on each face", "2 × (O added as a peroxide) on each face"], "about": "Single points, in VASP unless another code is named, on r²SCAN+rVV10 structures that the learned potential PET-MAD searched, at 0 K with static nuclei. One-shot HSE06 is HSE06's energy and levels on r²SCAN+rVV10's orbitals, without self-consistency. The crystals' ionisation energies in HSE06, one-shot or self-consistent, against 9 from photoemission on oxides and GaN: 7% off on average (our mark is 10%), and 3 are too large in size; the changes between them are 71% off (mark 50%), and 24 of 27 go the right way. This missed our marks. A search with twice the effort, from another seed, found a lower form, by over 0.02 J/m², in 3 of 34 films with an ending or moved ions that keep their phase. The largest gain was 0.09 J/m², or 8% of their mean surface energy. The records give the forms so found, but a film with no such start may have missed as much. One-shot gaps are wider than self-consistent ones by 10% in TiO2, 32% in CeO2, and within 5% of them in our other compounds that had both."}], "members": [{"member": "bare", "note": "A film that we count as having left this phase is 0.04 J/m² lower in r²SCAN+rVV10.", "r²SCAN+rVV10": 3.88, "one-shot HSE06": 5.12, "HSE06": 5.01}, {"member": "1 × (H2O taken up) on each face", "note": "The bare film that its change counts from is only metastable, 0.04 J/m² over one that has left the phase, in r²SCAN+rVV10.", "r²SCAN+rVV10": 4.39, "one-shot HSE06": 5.64, "HSE06": 5.53}, {"member": "2 × (H2O taken up) on each face", "note": "The bare film that its change counts from is only metastable, 0.04 J/m² over one that has left the phase, in r²SCAN+rVV10.", "r²SCAN+rVV10": 4.53, "one-shot HSE06": 5.77, "HSE06": 5.66}, {"member": "3 × (H2O taken up) on each face", "note": "The bare film that its change counts from is only metastable, 0.04 J/m² over one that has left the phase, in r²SCAN+rVV10. Some of its molecules are on no cation, and its levels depend on how those are turned, so they aren't compared."}, {"member": "4 × (H2O taken up) on each face", "note": "The bare film that its change counts from is only metastable, 0.04 J/m² over one that has left the phase, in r²SCAN+rVV10. Some of its molecules are on no cation, and its levels depend on how those are turned, so they aren't compared."}, {"member": "1 × (HF taken up) on each face", "note": "The bare film that its change counts from is only metastable, 0.04 J/m² over one that has left the phase, in r²SCAN+rVV10.", "r²SCAN+rVV10": 4.44, "one-shot HSE06": 5.7, "HSE06": 5.59}, {"member": "2 × (HF taken up) on each face", "note": "The bare film that its change counts from is only metastable, 0.04 J/m² over one that has left the phase, in r²SCAN+rVV10.", "r²SCAN+rVV10": 4.5, "one-shot HSE06": 5.73, "HSE06": 5.64}, {"member": "1 × (HCl taken up) on each face", "note": "The bare film that its change counts from is only metastable, 0.04 J/m² over one that has left the phase, in r²SCAN+rVV10.", "r²SCAN+rVV10": 3.77, "one-shot HSE06": 4.92, "HSE06": 4.79}, {"member": "2 × (HCl taken up) on each face", "note": "The bare film that its change counts from is only metastable, 0.04 J/m² over one that has left the phase, in r²SCAN+rVV10.", "r²SCAN+rVV10": 3.53, "one-shot HSE06": 4.66, "HSE06": 4.53}, {"member": "1 × (NH3 taken up) on each face", "note": "A film that we count as having left this phase is 0.07 J/m² lower in r²SCAN+rVV10. The bare film that its change counts from is only metastable, 0.04 J/m² over one that has left the phase, in r²SCAN+rVV10.", "r²SCAN+rVV10": 3.74, "one-shot HSE06": 4.89, "HSE06": 4.8}, {"member": "2 × (NH3 taken up) on each face", "note": "The first empty level of the film lies so near the vacuum's that it may be a state of the vacuum. The bare film that its change counts from is only metastable, 0.04 J/m² over one that has left the phase, in r²SCAN+rVV10.", "r²SCAN+rVV10": 3.71, "one-shot HSE06": 4.35, "HSE06": 4.25}, {"member": "1 × (O replaced by 2 F) on each face", "note": "The bare film that its change counts from is only metastable, 0.04 J/m² over one that has left the phase, in r²SCAN+rVV10.", "r²SCAN+rVV10": 4.52, "one-shot HSE06": 5.8, "HSE06": 5.67}, {"member": "2 × (O replaced by 2 F) on each face", "note": "The bare film that its change counts from is only metastable, 0.04 J/m² over one that has left the phase, in r²SCAN+rVV10.", "r²SCAN+rVV10": 4.54, "one-shot HSE06": 5.78, "HSE06": 5.69}, {"member": "1 × (O replaced by NH) on each face", "note": "The bare film that its change counts from is only metastable, 0.04 J/m² over one that has left the phase, in r²SCAN+rVV10.", "r²SCAN+rVV10": 3.02, "one-shot HSE06": 4.02, "HSE06": 3.94}, {"member": "2 × (O replaced by NH) on each face", "note": "The bare film that its change counts from is only metastable, 0.04 J/m² over one that has left the phase, in r²SCAN+rVV10.", "r²SCAN+rVV10": 3.18, "one-shot HSE06": 4.17, "HSE06": 4.08}, {"member": "1 × (3 O replaced by 2 N) on each face", "note": "The bare film that its change counts from is only metastable, 0.04 J/m² over one that has left the phase, in r²SCAN+rVV10.", "r²SCAN+rVV10": 3.17, "one-shot HSE06": 4.18, "HSE06": 4.11}, {"member": "1 × (O added as a peroxide) on each face", "note": "The bare film that its change counts from is only metastable, 0.04 J/m² over one that has left the phase, in r²SCAN+rVV10.", "r²SCAN+rVV10": 3.99, "one-shot HSE06": 5.37, "HSE06": 5.26}, {"member": "2 × (O added as a peroxide) on each face", "note": "The bare film that its change counts from is only metastable, 0.04 J/m² over one that has left the phase, in r²SCAN+rVV10.", "r²SCAN+rVV10": 3.28, "one-shot HSE06": 4.64, "HSE06": 4.47}], "agreement": {"margin": 0.05, "all methods": {"on_each_member's_sign": {"agree": 16, "disagree": 0}, "on_each_pair's_order": {"agree": 106, "disagree": 2, "too_close_to_tell": 12}}, "one-shot HSE06 against r²SCAN+rVV10": {"on_each_member's_sign": {"agree": 16, "disagree": 0}, "on_each_pair's_order": {"agree": 106, "disagree": 2, "too_close_to_tell": 12}, "mean_difference": 1.16, "mean_absolute_difference_as_percent_of_the_mean_size": 29.8, "mean_absolute_difference_in_changes_between_members_as_percent_of_their_mean_size": 29.7}, "HSE06 against r²SCAN+rVV10": {"on_each_member's_sign": {"agree": 16, "disagree": 0}, "on_each_pair's_order": {"agree": 107, "disagree": 2, "too_close_to_tell": 11}, "mean_difference": 1.05, "mean_absolute_difference_as_percent_of_the_mean_size": 27.1, "mean_absolute_difference_in_changes_between_members_as_percent_of_their_mean_size": 27.4}}}, {"quantity": "the crystal's ionisation energy through the film's faces, as their mean, in eV", "methods_and_checks": [{"for": ["bare"], "about": "Single points, in VASP unless another code is named, on r²SCAN+rVV10 structures that the learned potential PET-MAD searched, at 0 K with static nuclei. One-shot HSE06 is HSE06's energy and levels on r²SCAN+rVV10's orbitals, without self-consistency. The crystals' ionisation energies in HSE06, one-shot or self-consistent, against 9 from photoemission on oxides and GaN: 7% off on average (our mark is 10%), and 3 are too large in size; the changes between them are 71% off (mark 50%), and 24 of 27 go the right way. This missed our marks. A search with twice the effort, from another seed, found a lower form, by over 0.02 J/m², in 0 of 40 bare films that keep their phase. The largest gain was 0.00 J/m², or 0% of their mean surface energy. The records give the forms so found, but a film with no such start may have missed as much. One-shot gaps are wider than self-consistent ones by 10% in TiO2, 32% in CeO2, and within 5% of them in our other compounds that had both."}, {"for": ["1 × (H2O taken up) on each face", "2 × (H2O taken up) on each face", "3 × (H2O taken up) on each face", "4 × (H2O taken up) on each face", "1 × (HF taken up) on each face", "2 × (HF taken up) on each face", "1 × (HCl taken up) on each face", "2 × (HCl taken up) on each face", "1 × (NH3 taken up) on each face", "2 × (NH3 taken up) on each face", "1 × (O replaced by NH) on each face", "2 × (O replaced by NH) on each face"], "about": "Single points, in VASP unless another code is named, on r²SCAN+rVV10 structures that the learned potential PET-MAD searched, at 0 K with static nuclei. One-shot HSE06 is HSE06's energy and levels on r²SCAN+rVV10's orbitals, without self-consistency. The crystals' ionisation energies in HSE06, one-shot or self-consistent, against 9 from photoemission on oxides and GaN: 7% off on average (our mark is 10%), and 3 are too large in size; the changes between them are 71% off (mark 50%), and 24 of 27 go the right way. This missed our marks. A search with twice the effort, from another seed, found a lower form, by over 0.02 J/m², in 3 of 34 films with an ending or moved ions that keep their phase. The largest gain was 0.09 J/m², or 8% of their mean surface energy. The records give the forms so found, but a film with no such start may have missed as much. With hydrogen on the faces, the levels depend on which of several nearly tied arrangements is lowest. In 33 of our first 94 watered films with several forms, those within 0.1 eV of each other differed by over 0.5 eV in the vacuum's step, and by up to 1.9 eV, or 30% of an ionisation energy. One-shot gaps are wider than self-consistent ones by 10% in TiO2, 32% in CeO2, and within 5% of them in our other compounds that had both."}, {"for": ["1 × (O replaced by 2 F) on each face", "2 × (O replaced by 2 F) on each face", "1 × (3 O replaced by 2 N) on each face", "1 × (O added as a peroxide) on each face", "2 × (O added as a peroxide) on each face"], "about": "Single points, in VASP unless another code is named, on r²SCAN+rVV10 structures that the learned potential PET-MAD searched, at 0 K with static nuclei. One-shot HSE06 is HSE06's energy and levels on r²SCAN+rVV10's orbitals, without self-consistency. The crystals' ionisation energies in HSE06, one-shot or self-consistent, against 9 from photoemission on oxides and GaN: 7% off on average (our mark is 10%), and 3 are too large in size; the changes between them are 71% off (mark 50%), and 24 of 27 go the right way. This missed our marks. A search with twice the effort, from another seed, found a lower form, by over 0.02 J/m², in 3 of 34 films with an ending or moved ions that keep their phase. The largest gain was 0.09 J/m², or 8% of their mean surface energy. The records give the forms so found, but a film with no such start may have missed as much. One-shot gaps are wider than self-consistent ones by 10% in TiO2, 32% in CeO2, and within 5% of them in our other compounds that had both."}], "members": [{"member": "bare", "note": "A film that we count as having left this phase is 0.04 J/m² lower in r²SCAN+rVV10.", "r²SCAN+rVV10": 7.88, "one-shot HSE06": 8.64, "HSE06": 8.63}, {"member": "1 × (H2O taken up) on each face", "note": "The bare film that its change counts from is only metastable, 0.04 J/m² over one that has left the phase, in r²SCAN+rVV10.", "r²SCAN+rVV10": 7.19, "one-shot HSE06": 7.94, "HSE06": 7.94}, {"member": "2 × (H2O taken up) on each face", "note": "The bare film that its change counts from is only metastable, 0.04 J/m² over one that has left the phase, in r²SCAN+rVV10.", "r²SCAN+rVV10": 6.25, "one-shot HSE06": 7.0, "HSE06": 6.98}, {"member": "3 × (H2O taken up) on each face", "note": "The bare film that its change counts from is only metastable, 0.04 J/m² over one that has left the phase, in r²SCAN+rVV10. Some of its molecules are on no cation, and its levels depend on how those are turned, so they aren't compared."}, {"member": "4 × (H2O taken up) on each face", "note": "The bare film that its change counts from is only metastable, 0.04 J/m² over one that has left the phase, in r²SCAN+rVV10. Some of its molecules are on no cation, and its levels depend on how those are turned, so they aren't compared."}, {"member": "1 × (HF taken up) on each face", "note": "The bare film that its change counts from is only metastable, 0.04 J/m² over one that has left the phase, in r²SCAN+rVV10.", "r²SCAN+rVV10": 8.02, "one-shot HSE06": 8.77, "HSE06": 8.79}, {"member": "2 × (HF taken up) on each face", "note": "The bare film that its change counts from is only metastable, 0.04 J/m² over one that has left the phase, in r²SCAN+rVV10.", "r²SCAN+rVV10": 7.59, "one-shot HSE06": 8.34, "HSE06": 8.4}, {"member": "1 × (HCl taken up) on each face", "note": "The bare film that its change counts from is only metastable, 0.04 J/m² over one that has left the phase, in r²SCAN+rVV10.", "r²SCAN+rVV10": 8.45, "one-shot HSE06": 9.2, "HSE06": 9.2}, {"member": "2 × (HCl taken up) on each face", "note": "The bare film that its change counts from is only metastable, 0.04 J/m² over one that has left the phase, in r²SCAN+rVV10.", "r²SCAN+rVV10": 8.81, "one-shot HSE06": 9.56, "HSE06": 9.57}, {"member": "1 × (NH3 taken up) on each face", "note": "A film that we count as having left this phase is 0.07 J/m² lower in r²SCAN+rVV10. The bare film that its change counts from is only metastable, 0.04 J/m² over one that has left the phase, in r²SCAN+rVV10.", "r²SCAN+rVV10": 6.7, "one-shot HSE06": 7.45, "HSE06": 7.44}, {"member": "2 × (NH3 taken up) on each face", "note": "The first empty level of the film lies so near the vacuum's that it may be a state of the vacuum. The bare film that its change counts from is only metastable, 0.04 J/m² over one that has left the phase, in r²SCAN+rVV10.", "r²SCAN+rVV10": 4.3, "one-shot HSE06": 5.05, "HSE06": 4.97}, {"member": "1 × (O replaced by 2 F) on each face", "note": "The bare film that its change counts from is only metastable, 0.04 J/m² over one that has left the phase, in r²SCAN+rVV10.", "r²SCAN+rVV10": 8.22, "one-shot HSE06": 8.97, "HSE06": 9.01}, {"member": "2 × (O replaced by 2 F) on each face", "note": "The bare film that its change counts from is only metastable, 0.04 J/m² over one that has left the phase, in r²SCAN+rVV10.", "r²SCAN+rVV10": 9.41, "one-shot HSE06": 10.16, "HSE06": 10.28}, {"member": "1 × (O replaced by NH) on each face", "note": "The bare film that its change counts from is only metastable, 0.04 J/m² over one that has left the phase, in r²SCAN+rVV10.", "r²SCAN+rVV10": 6.83, "one-shot HSE06": 7.58, "HSE06": 7.57}, {"member": "2 × (O replaced by NH) on each face", "note": "The bare film that its change counts from is only metastable, 0.04 J/m² over one that has left the phase, in r²SCAN+rVV10.", "r²SCAN+rVV10": 5.9, "one-shot HSE06": 6.65, "HSE06": 6.55}, {"member": "1 × (3 O replaced by 2 N) on each face", "note": "The bare film that its change counts from is only metastable, 0.04 J/m² over one that has left the phase, in r²SCAN+rVV10.", "r²SCAN+rVV10": 8.1, "one-shot HSE06": 8.85, "HSE06": 8.85}, {"member": "1 × (O added as a peroxide) on each face", "note": "The bare film that its change counts from is only metastable, 0.04 J/m² over one that has left the phase, in r²SCAN+rVV10.", "r²SCAN+rVV10": 7.74, "one-shot HSE06": 8.49, "HSE06": 8.5}, {"member": "2 × (O added as a peroxide) on each face", "note": "The bare film that its change counts from is only metastable, 0.04 J/m² over one that has left the phase, in r²SCAN+rVV10.", "r²SCAN+rVV10": 9.05, "one-shot HSE06": 9.8, "HSE06": 9.92}], "agreement": {"margin": 0.05, "all methods": {"on_each_member's_sign": {"agree": 16, "disagree": 0}, "on_each_pair's_order": {"agree": 120, "disagree": 0}}, "one-shot HSE06 against r²SCAN+rVV10": {"on_each_member's_sign": {"agree": 16, "disagree": 0}, "on_each_pair's_order": {"agree": 120, "disagree": 0}, "mean_difference": 0.751, "mean_absolute_difference_as_percent_of_the_mean_size": 10.0, "mean_absolute_difference_in_changes_between_members_as_percent_of_their_mean_size": 0.1}, "HSE06 against r²SCAN+rVV10": {"on_each_member's_sign": {"agree": 16, "disagree": 0}, "on_each_pair's_order": {"agree": 120, "disagree": 0}, "mean_difference": 0.76, "mean_absolute_difference_as_percent_of_the_mean_size": 10.1, "mean_absolute_difference_in_changes_between_members_as_percent_of_their_mean_size": 4.2}}}, {"quantity": "the mean surface stress, in N/m", "methods_and_checks": [{"for": ["bare"], "about": "Single points, in VASP unless another code is named, on r²SCAN+rVV10 structures that the learned potential PET-MAD searched, at 0 K with static nuclei. One-shot HSE06 is HSE06's energy and levels on r²SCAN+rVV10's orbitals, without self-consistency. It hasn't been checked against measurements. A search with twice the effort, from another seed, found a lower form, by over 0.02 J/m², in 0 of 40 bare films that keep their phase. The largest gain was 0.00 J/m², or 0% of their mean surface energy. The records give the forms so found, but a film with no such start may have missed as much."}, {"for": ["1 × (H2O taken up) on each face", "2 × (H2O taken up) on each face", "3 × (H2O taken up) on each face", "4 × (H2O taken up) on each face", "1 × (HF taken up) on each face", "2 × (HF taken up) on each face", "1 × (HCl taken up) on each face", "2 × (HCl taken up) on each face", "1 × (NH3 taken up) on each face", "2 × (NH3 taken up) on each face", "1 × (O replaced by 2 F) on each face", "2 × (O replaced by 2 F) on each face", "1 × (O replaced by NH) on each face", "2 × (O replaced by NH) on each face", "1 × (3 O replaced by 2 N) on each face", "1 × (O added as a peroxide) on each face", "2 × (O added as a peroxide) on each face"], "about": "Single points, in VASP unless another code is named, on r²SCAN+rVV10 structures that the learned potential PET-MAD searched, at 0 K with static nuclei. One-shot HSE06 is HSE06's energy and levels on r²SCAN+rVV10's orbitals, without self-consistency. It hasn't been checked against measurements. A search with twice the effort, from another seed, found a lower form, by over 0.02 J/m², in 3 of 34 films with an ending or moved ions that keep their phase. The largest gain was 0.09 J/m², or 8% of their mean surface energy. The records give the forms so found, but a film with no such start may have missed as much."}], "members": [{"member": "bare", "note": "A film that we count as having left this phase is 0.04 J/m² lower in r²SCAN+rVV10.", "r²SCAN+rVV10": 0.98}, {"member": "1 × (H2O taken up) on each face", "note": "The bare film that its change counts from is only metastable, 0.04 J/m² over one that has left the phase, in r²SCAN+rVV10.", "r²SCAN+rVV10": -0.83}, {"member": "2 × (H2O taken up) on each face", "note": "The bare film that its change counts from is only metastable, 0.04 J/m² over one that has left the phase, in r²SCAN+rVV10.", "r²SCAN+rVV10": -0.36}, {"member": "3 × (H2O taken up) on each face", "note": "The bare film that its change counts from is only metastable, 0.04 J/m² over one that has left the phase, in r²SCAN+rVV10. Some of its molecules are on no cation, and its levels depend on how those are turned, so they aren't compared.", "r²SCAN+rVV10": -0.96}, {"member": "4 × (H2O taken up) on each face", "note": "The bare film that its change counts from is only metastable, 0.04 J/m² over one that has left the phase, in r²SCAN+rVV10. Some of its molecules are on no cation, and its levels depend on how those are turned, so they aren't compared.", "r²SCAN+rVV10": -0.96}, {"member": "1 × (HF taken up) on each face", "note": "The bare film that its change counts from is only metastable, 0.04 J/m² over one that has left the phase, in r²SCAN+rVV10.", "r²SCAN+rVV10": 0.06}, {"member": "2 × (HF taken up) on each face", "note": "The bare film that its change counts from is only metastable, 0.04 J/m² over one that has left the phase, in r²SCAN+rVV10.", "r²SCAN+rVV10": -0.86}, {"member": "1 × (HCl taken up) on each face", "note": "The bare film that its change counts from is only metastable, 0.04 J/m² over one that has left the phase, in r²SCAN+rVV10.", "r²SCAN+rVV10": -2.06}, {"member": "2 × (HCl taken up) on each face", "note": "The bare film that its change counts from is only metastable, 0.04 J/m² over one that has left the phase, in r²SCAN+rVV10.", "r²SCAN+rVV10": -4.8}, {"member": "1 × (NH3 taken up) on each face", "note": "A film that we count as having left this phase is 0.07 J/m² lower in r²SCAN+rVV10. The bare film that its change counts from is only metastable, 0.04 J/m² over one that has left the phase, in r²SCAN+rVV10.", "r²SCAN+rVV10": -1.23}, {"member": "2 × (NH3 taken up) on each face", "note": "The first empty level of the film lies so near the vacuum's that it may be a state of the vacuum. The bare film that its change counts from is only metastable, 0.04 J/m² over one that has left the phase, in r²SCAN+rVV10.", "r²SCAN+rVV10": -0.81}, {"member": "1 × (O replaced by 2 F) on each face", "note": "The bare film that its change counts from is only metastable, 0.04 J/m² over one that has left the phase, in r²SCAN+rVV10.", "r²SCAN+rVV10": -0.3}, {"member": "2 × (O replaced by 2 F) on each face", "note": "The bare film that its change counts from is only metastable, 0.04 J/m² over one that has left the phase, in r²SCAN+rVV10.", "r²SCAN+rVV10": -0.1}, {"member": "1 × (O replaced by NH) on each face", "note": "The bare film that its change counts from is only metastable, 0.04 J/m² over one that has left the phase, in r²SCAN+rVV10.", "r²SCAN+rVV10": 0.13}, {"member": "2 × (O replaced by NH) on each face", "note": "The bare film that its change counts from is only metastable, 0.04 J/m² over one that has left the phase, in r²SCAN+rVV10.", "r²SCAN+rVV10": -2.27}, {"member": "1 × (3 O replaced by 2 N) on each face", "note": "The bare film that its change counts from is only metastable, 0.04 J/m² over one that has left the phase, in r²SCAN+rVV10.", "r²SCAN+rVV10": -2.22}, {"member": "1 × (O added as a peroxide) on each face", "note": "The bare film that its change counts from is only metastable, 0.04 J/m² over one that has left the phase, in r²SCAN+rVV10.", "r²SCAN+rVV10": 0.96}, {"member": "2 × (O added as a peroxide) on each face", "note": "The bare film that its change counts from is only metastable, 0.04 J/m² over one that has left the phase, in r²SCAN+rVV10.", "r²SCAN+rVV10": -1.53}]}, {"quantity": "the vacuum's level beside the polarisation's negative face, over that beside its positive one, in eV", "methods_and_checks": [{"for": ["bare"], "about": "Single points, in VASP unless another code is named, on r²SCAN+rVV10 structures that the learned potential PET-MAD searched, at 0 K with static nuclei. One-shot HSE06 is HSE06's energy and levels on r²SCAN+rVV10's orbitals, without self-consistency. It hasn't been checked against measurements. A search with twice the effort, from another seed, found a lower form, by over 0.02 J/m², in 0 of 40 bare films that keep their phase. The largest gain was 0.00 J/m², or 0% of their mean surface energy. The records give the forms so found, but a film with no such start may have missed as much."}, {"for": ["1 × (H2O taken up) on each face", "2 × (H2O taken up) on each face", "1 × (HF taken up) on each face", "2 × (HF taken up) on each face", "1 × (HCl taken up) on each face", "2 × (HCl taken up) on each face", "1 × (NH3 taken up) on each face", "2 × (NH3 taken up) on each face", "1 × (O replaced by NH) on each face", "2 × (O replaced by NH) on each face"], "about": "Single points, in VASP unless another code is named, on r²SCAN+rVV10 structures that the learned potential PET-MAD searched, at 0 K with static nuclei. One-shot HSE06 is HSE06's energy and levels on r²SCAN+rVV10's orbitals, without self-consistency. It hasn't been checked against measurements. A search with twice the effort, from another seed, found a lower form, by over 0.02 J/m², in 3 of 34 films with an ending or moved ions that keep their phase. The largest gain was 0.09 J/m², or 8% of their mean surface energy. The records give the forms so found, but a film with no such start may have missed as much. With hydrogen on the faces, the levels depend on which of several nearly tied arrangements is lowest. In 33 of our first 94 watered films with several forms, those within 0.1 eV of each other differed by over 0.5 eV in the vacuum's step, and by up to 1.9 eV, or 30% of an ionisation energy."}, {"for": ["1 × (O replaced by 2 F) on each face", "2 × (O replaced by 2 F) on each face", "1 × (3 O replaced by 2 N) on each face", "1 × (O added as a peroxide) on each face", "2 × (O added as a peroxide) on each face"], "about": "Single points, in VASP unless another code is named, on r²SCAN+rVV10 structures that the learned potential PET-MAD searched, at 0 K with static nuclei. One-shot HSE06 is HSE06's energy and levels on r²SCAN+rVV10's orbitals, without self-consistency. It hasn't been checked against measurements. A search with twice the effort, from another seed, found a lower form, by over 0.02 J/m², in 3 of 34 films with an ending or moved ions that keep their phase. The largest gain was 0.09 J/m², or 8% of their mean surface energy. The records give the forms so found, but a film with no such start may have missed as much."}], "members": [{"member": "bare", "note": "A film that we count as having left this phase is 0.04 J/m² lower in r²SCAN+rVV10.", "r²SCAN+rVV10": 0.2, "r²SCAN": 0.2, "PBEsol": 0.18, "LDA": 0.18}, {"member": "1 × (H2O taken up) on each face", "note": "The bare film that its change counts from is only metastable, 0.04 J/m² over one that has left the phase, in r²SCAN+rVV10.", "r²SCAN+rVV10": 0.21, "r²SCAN": 0.21, "PBEsol": 0.18, "LDA": 0.18}, {"member": "2 × (H2O taken up) on each face", "note": "The bare film that its change counts from is only metastable, 0.04 J/m² over one that has left the phase, in r²SCAN+rVV10.", "r²SCAN+rVV10": 0.36, "r²SCAN": 0.36, "PBEsol": 0.34, "LDA": 0.33}, {"member": "1 × (HF taken up) on each face", "note": "The bare film that its change counts from is only metastable, 0.04 J/m² over one that has left the phase, in r²SCAN+rVV10.", "r²SCAN+rVV10": 0.22, "r²SCAN": 0.22, "PBEsol": 0.2, "LDA": 0.19}, {"member": "2 × (HF taken up) on each face", "note": "The bare film that its change counts from is only metastable, 0.04 J/m² over one that has left the phase, in r²SCAN+rVV10.", "r²SCAN+rVV10": 0.18, "r²SCAN": 0.18, "PBEsol": 0.16, "LDA": 0.17}, {"member": "1 × (HCl taken up) on each face", "note": "The bare film that its change counts from is only metastable, 0.04 J/m² over one that has left the phase, in r²SCAN+rVV10.", "r²SCAN+rVV10": 0.22, "r²SCAN": 0.22, "PBEsol": 0.2, "LDA": 0.19}, {"member": "2 × (HCl taken up) on each face", "note": "The bare film that its change counts from is only metastable, 0.04 J/m² over one that has left the phase, in r²SCAN+rVV10.", "r²SCAN+rVV10": 0.24, "r²SCAN": 0.24, "PBEsol": 0.22, "LDA": 0.22}, {"member": "1 × (NH3 taken up) on each face", "note": "A film that we count as having left this phase is 0.07 J/m² lower in r²SCAN+rVV10. The bare film that its change counts from is only metastable, 0.04 J/m² over one that has left the phase, in r²SCAN+rVV10.", "r²SCAN+rVV10": 0.23, "r²SCAN": 0.23, "PBEsol": 0.21, "LDA": 0.2}, {"member": "2 × (NH3 taken up) on each face", "note": "The first empty level of the film lies so near the vacuum's that it may be a state of the vacuum. The bare film that its change counts from is only metastable, 0.04 J/m² over one that has left the phase, in r²SCAN+rVV10.", "r²SCAN+rVV10": 0.31, "r²SCAN": 0.32, "PBEsol": 0.29, "LDA": 0.28}, {"member": "1 × (O replaced by 2 F) on each face", "note": "The bare film that its change counts from is only metastable, 0.04 J/m² over one that has left the phase, in r²SCAN+rVV10.", "r²SCAN+rVV10": 0.2, "r²SCAN": 0.2, "PBEsol": 0.18, "LDA": 0.17}, {"member": "2 × (O replaced by 2 F) on each face", "note": "The bare film that its change counts from is only metastable, 0.04 J/m² over one that has left the phase, in r²SCAN+rVV10.", "r²SCAN+rVV10": 0.11, "r²SCAN": 0.11, "PBEsol": 0.09, "LDA": 0.1}, {"member": "1 × (O replaced by NH) on each face", "note": "The bare film that its change counts from is only metastable, 0.04 J/m² over one that has left the phase, in r²SCAN+rVV10.", "r²SCAN+rVV10": 0.21, "r²SCAN": 0.21, "PBEsol": 0.2, "LDA": 0.2}, {"member": "2 × (O replaced by NH) on each face", "note": "The bare film that its change counts from is only metastable, 0.04 J/m² over one that has left the phase, in r²SCAN+rVV10.", "r²SCAN+rVV10": 0.17, "r²SCAN": 0.17, "PBEsol": 0.15, "LDA": 0.15}, {"member": "1 × (3 O replaced by 2 N) on each face", "note": "The bare film that its change counts from is only metastable, 0.04 J/m² over one that has left the phase, in r²SCAN+rVV10.", "r²SCAN+rVV10": 0.14, "r²SCAN": 0.14, "PBEsol": 0.12, "LDA": 0.13}, {"member": "1 × (O added as a peroxide) on each face", "note": "The bare film that its change counts from is only metastable, 0.04 J/m² over one that has left the phase, in r²SCAN+rVV10.", "r²SCAN+rVV10": 0.18, "r²SCAN": 0.18, "PBEsol": 0.17, "LDA": 0.17}, {"member": "2 × (O added as a peroxide) on each face", "note": "The bare film that its change counts from is only metastable, 0.04 J/m² over one that has left the phase, in r²SCAN+rVV10.", "r²SCAN+rVV10": 0.15, "r²SCAN": 0.15, "PBEsol": 0.14, "LDA": 0.14}], "agreement": {"margin": 0.05, "all methods": {"on_each_member's_sign": {"agree": 16, "disagree": 0}, "on_each_pair's_order": {"agree": 47, "disagree": 0, "too_close_to_tell": 73}}, "r²SCAN against r²SCAN+rVV10": {"on_each_member's_sign": {"agree": 16, "disagree": 0}, "on_each_pair's_order": {"agree": 57, "disagree": 0, "too_close_to_tell": 63}, "mean_difference": 0.000625, "mean_absolute_difference_as_percent_of_the_mean_size": 0.3, "mean_absolute_difference_in_changes_between_members_as_percent_of_their_mean_size": 1.9}, "PBEsol against r²SCAN+rVV10": {"on_each_member's_sign": {"agree": 16, "disagree": 0}, "on_each_pair's_order": {"agree": 55, "disagree": 0, "too_close_to_tell": 65}, "mean_difference": -0.0187, "mean_absolute_difference_as_percent_of_the_mean_size": 9.0, "mean_absolute_difference_in_changes_between_members_as_percent_of_their_mean_size": 6.7}, "LDA against r²SCAN+rVV10": {"on_each_member's_sign": {"agree": 16, "disagree": 0}, "on_each_pair's_order": {"agree": 47, "disagree": 0, "too_close_to_tell": 73}, "mean_difference": -0.0206, "mean_absolute_difference_as_percent_of_the_mean_size": 9.9, "mean_absolute_difference_in_changes_between_members_as_percent_of_their_mean_size": 15.4}}}, {"quantity": "the polar shift in the film's middle, as a percentage of the crystal's", "methods_and_checks": [{"for": ["bare"], "about": "Single points, in VASP unless another code is named, on r²SCAN+rVV10 structures that the learned potential PET-MAD searched, at 0 K with static nuclei. One-shot HSE06 is HSE06's energy and levels on r²SCAN+rVV10's orbitals, without self-consistency. It hasn't been checked against measurements. A search with twice the effort, from another seed, found a lower form, by over 0.02 J/m², in 0 of 40 bare films that keep their phase. The largest gain was 0.00 J/m², or 0% of their mean surface energy. The records give the forms so found, but a film with no such start may have missed as much."}, {"for": ["1 × (H2O taken up) on each face", "2 × (H2O taken up) on each face", "3 × (H2O taken up) on each face", "4 × (H2O taken up) on each face", "1 × (HF taken up) on each face", "2 × (HF taken up) on each face", "1 × (HCl taken up) on each face", "2 × (HCl taken up) on each face", "1 × (NH3 taken up) on each face", "2 × (NH3 taken up) on each face", "1 × (O replaced by NH) on each face", "2 × (O replaced by NH) on each face"], "about": "Single points, in VASP unless another code is named, on r²SCAN+rVV10 structures that the learned potential PET-MAD searched, at 0 K with static nuclei. One-shot HSE06 is HSE06's energy and levels on r²SCAN+rVV10's orbitals, without self-consistency. It hasn't been checked against measurements. A search with twice the effort, from another seed, found a lower form, by over 0.02 J/m², in 3 of 34 films with an ending or moved ions that keep their phase. The largest gain was 0.09 J/m², or 8% of their mean surface energy. The records give the forms so found, but a film with no such start may have missed as much. With hydrogen on the faces, the levels depend on which of several nearly tied arrangements is lowest. In 33 of our first 94 watered films with several forms, those within 0.1 eV of each other differed by over 0.5 eV in the vacuum's step, and by up to 1.9 eV, or 30% of an ionisation energy."}, {"for": ["1 × (O replaced by 2 F) on each face", "2 × (O replaced by 2 F) on each face", "1 × (3 O replaced by 2 N) on each face", "1 × (O added as a peroxide) on each face", "2 × (O added as a peroxide) on each face"], "about": "Single points, in VASP unless another code is named, on r²SCAN+rVV10 structures that the learned potential PET-MAD searched, at 0 K with static nuclei. One-shot HSE06 is HSE06's energy and levels on r²SCAN+rVV10's orbitals, without self-consistency. It hasn't been checked against measurements. A search with twice the effort, from another seed, found a lower form, by over 0.02 J/m², in 3 of 34 films with an ending or moved ions that keep their phase. The largest gain was 0.09 J/m², or 8% of their mean surface energy. The records give the forms so found, but a film with no such start may have missed as much."}], "members": [{"member": "bare", "note": "A film that we count as having left this phase is 0.04 J/m² lower in r²SCAN+rVV10.", "r²SCAN+rVV10": 84.0}, {"member": "1 × (H2O taken up) on each face", "note": "The bare film that its change counts from is only metastable, 0.04 J/m² over one that has left the phase, in r²SCAN+rVV10.", "r²SCAN+rVV10": 97.0}, {"member": "2 × (H2O taken up) on each face", "note": "The bare film that its change counts from is only metastable, 0.04 J/m² over one that has left the phase, in r²SCAN+rVV10.", "r²SCAN+rVV10": 97.0}, {"member": "3 × (H2O taken up) on each face", "note": "The bare film that its change counts from is only metastable, 0.04 J/m² over one that has left the phase, in r²SCAN+rVV10. Some of its molecules are on no cation, and its levels depend on how those are turned, so they aren't compared.", "r²SCAN+rVV10": 100.0}, {"member": "4 × (H2O taken up) on each face", "note": "The bare film that its change counts from is only metastable, 0.04 J/m² over one that has left the phase, in r²SCAN+rVV10. Some of its molecules are on no cation, and its levels depend on how those are turned, so they aren't compared.", "r²SCAN+rVV10": 101.0}, {"member": "1 × (HF taken up) on each face", "note": "The bare film that its change counts from is only metastable, 0.04 J/m² over one that has left the phase, in r²SCAN+rVV10.", "r²SCAN+rVV10": 97.0}, {"member": "2 × (HF taken up) on each face", "note": "The bare film that its change counts from is only metastable, 0.04 J/m² over one that has left the phase, in r²SCAN+rVV10.", "r²SCAN+rVV10": 100.0}, {"member": "1 × (HCl taken up) on each face", "note": "The bare film that its change counts from is only metastable, 0.04 J/m² over one that has left the phase, in r²SCAN+rVV10.", "r²SCAN+rVV10": 95.0}, {"member": "2 × (HCl taken up) on each face", "note": "The bare film that its change counts from is only metastable, 0.04 J/m² over one that has left the phase, in r²SCAN+rVV10.", "r²SCAN+rVV10": 95.0}, {"member": "1 × (NH3 taken up) on each face", "note": "A film that we count as having left this phase is 0.07 J/m² lower in r²SCAN+rVV10. The bare film that its change counts from is only metastable, 0.04 J/m² over one that has left the phase, in r²SCAN+rVV10.", "r²SCAN+rVV10": 97.0}, {"member": "2 × (NH3 taken up) on each face", "note": "The first empty level of the film lies so near the vacuum's that it may be a state of the vacuum. The bare film that its change counts from is only metastable, 0.04 J/m² over one that has left the phase, in r²SCAN+rVV10.", "r²SCAN+rVV10": 87.0}, {"member": "1 × (O replaced by 2 F) on each face", "note": "The bare film that its change counts from is only metastable, 0.04 J/m² over one that has left the phase, in r²SCAN+rVV10.", "r²SCAN+rVV10": 97.0}, {"member": "2 × (O replaced by 2 F) on each face", "note": "The bare film that its change counts from is only metastable, 0.04 J/m² over one that has left the phase, in r²SCAN+rVV10.", "r²SCAN+rVV10": 101.0}, {"member": "1 × (O replaced by NH) on each face", "note": "The bare film that its change counts from is only metastable, 0.04 J/m² over one that has left the phase, in r²SCAN+rVV10.", "r²SCAN+rVV10": 83.0}, {"member": "2 × (O replaced by NH) on each face", "note": "The bare film that its change counts from is only metastable, 0.04 J/m² over one that has left the phase, in r²SCAN+rVV10.", "r²SCAN+rVV10": 95.0}, {"member": "1 × (3 O replaced by 2 N) on each face", "note": "The bare film that its change counts from is only metastable, 0.04 J/m² over one that has left the phase, in r²SCAN+rVV10.", "r²SCAN+rVV10": 96.0}, {"member": "1 × (O added as a peroxide) on each face", "note": "The bare film that its change counts from is only metastable, 0.04 J/m² over one that has left the phase, in r²SCAN+rVV10.", "r²SCAN+rVV10": 85.0}, {"member": "2 × (O added as a peroxide) on each face", "note": "The bare film that its change counts from is only metastable, 0.04 J/m² over one that has left the phase, in r²SCAN+rVV10.", "r²SCAN+rVV10": 89.0}]}, {"quantity": "the mean surface energy of its two faces, against free H2O at 0 K, in J/m²", "methods_and_checks": ["Single points, in VASP unless another code is named, on r²SCAN+rVV10 structures that the learned potential PET-MAD searched, at 0 K with static nuclei. One-shot HSE06 is HSE06's energy and levels on r²SCAN+rVV10's orbitals, without self-consistency. r²SCAN+rVV10's adsorption energies of water, with no vibrations, against 10 heats measured on oxides' powders: 39% off on average (our mark is 25%), and 10 are too large in size; the changes between them are 59% off (mark 50%), and 26 of 33 go the right way. This missed our marks. r²SCAN+rVV10's adsorption energies of water and ammonia, with no vibrations, against 6 from thermal desorption off single faces of TiO2 and MgO: 24% off on average (our mark is 25%), and 5 are too large in size; the changes between them are 40% off (mark 50%), and 6 of 6 go the right way. This met our marks. r²SCAN+rVV10's surface energies with water, against 7 measured on powders: 62% off on average (our mark is 25%), and 0 are too large in size; the changes between them are 92% off (mark 50%), and 13 of 17 go the right way. This missed our marks. A search with twice the effort, from another seed, found a lower form, by over 0.02 J/m², in 3 of 34 films with an ending or moved ions that keep their phase. The largest gain was 0.09 J/m², or 8% of their mean surface energy. The records give the forms so found, but a film with no such start may have missed as much."], "members": [{"member": "1 × (H2O taken up) on each face", "note": "The bare film that its change counts from is only metastable, 0.04 J/m² over one that has left the phase, in r²SCAN+rVV10.", "r²SCAN+rVV10": 0.558, "r²SCAN": 0.408, "PBEsol": 0.35, "LDA": 0.292, "one-shot HSE06": 0.394, "HSE06": 0.39}, {"member": "2 × (H2O taken up) on each face", "note": "The bare film that its change counts from is only metastable, 0.04 J/m² over one that has left the phase, in r²SCAN+rVV10.", "r²SCAN+rVV10": -0.069, "r²SCAN": -0.116, "PBEsol": -0.182, "LDA": -0.476, "one-shot HSE06": 0.008, "HSE06": 0.003}, {"member": "3 × (H2O taken up) on each face", "note": "The bare film that its change counts from is only metastable, 0.04 J/m² over one that has left the phase, in r²SCAN+rVV10. Some of its molecules are on no cation, and its levels depend on how those are turned, so they aren't compared.", "r²SCAN+rVV10": -0.533, "r²SCAN": -0.507, "PBEsol": -0.573, "LDA": -1.06, "one-shot HSE06": -0.307, "HSE06": -0.316}, {"member": "4 × (H2O taken up) on each face", "note": "The bare film that its change counts from is only metastable, 0.04 J/m² over one that has left the phase, in r²SCAN+rVV10. Some of its molecules are on no cation, and its levels depend on how those are turned, so they aren't compared.", "r²SCAN+rVV10": -1.081, "r²SCAN": -0.977, "PBEsol": -1.063, "LDA": -1.764, "one-shot HSE06": -0.701, "HSE06": -0.714}], "agreement": {"margin": 0.02, "all methods": {"on_each_member's_sign": {"agree": 3, "disagree": 0, "too_close_to_tell": 1}, "on_each_pair's_order": {"agree": 6, "disagree": 0}}, "r²SCAN against r²SCAN+rVV10": {"on_each_member's_sign": {"agree": 4, "disagree": 0}, "on_each_pair's_order": {"agree": 6, "disagree": 0}, "mean_difference": -0.0168, "mean_absolute_difference_as_percent_of_the_mean_size": 14.6, "mean_absolute_difference_in_changes_between_members_as_percent_of_their_mean_size": 15.5}, "PBEsol against r²SCAN+rVV10": {"on_each_member's_sign": {"agree": 4, "disagree": 0}, "on_each_pair's_order": {"agree": 6, "disagree": 0}, "mean_difference": -0.0857, "mean_absolute_difference_as_percent_of_the_mean_size": 16.9, "mean_absolute_difference_in_changes_between_members_as_percent_of_their_mean_size": 14.0}, "LDA against r²SCAN+rVV10": {"on_each_member's_sign": {"agree": 4, "disagree": 0}, "on_each_pair's_order": {"agree": 6, "disagree": 0}, "mean_difference": -0.471, "mean_absolute_difference_as_percent_of_the_mean_size": 84.0, "mean_absolute_difference_in_changes_between_members_as_percent_of_their_mean_size": 25.5}, "one-shot HSE06 against r²SCAN+rVV10": {"on_each_member's_sign": {"agree": 3, "disagree": 0, "too_close_to_tell": 1}, "on_each_pair's_order": {"agree": 6, "disagree": 0}, "mean_difference": 0.13, "mean_absolute_difference_as_percent_of_the_mean_size": 37.8, "mean_absolute_difference_in_changes_between_members_as_percent_of_their_mean_size": 33.1}, "HSE06 against r²SCAN+rVV10": {"on_each_member's_sign": {"agree": 3, "disagree": 0, "too_close_to_tell": 1}, "on_each_pair's_order": {"agree": 6, "disagree": 0}, "mean_difference": 0.122, "mean_absolute_difference_as_percent_of_the_mean_size": 36.8, "mean_absolute_difference_in_changes_between_members_as_percent_of_their_mean_size": 32.5}}}, {"quantity": "the film's energy over the compound's usual crystal, against free H2O at 0 K, in meV per cation", "methods_and_checks": ["Single points, in VASP unless another code is named, on r²SCAN+rVV10 structures that the learned potential PET-MAD searched, at 0 K with static nuclei. One-shot HSE06 is HSE06's energy and levels on r²SCAN+rVV10's orbitals, without self-consistency. r²SCAN+rVV10's adsorption energies of water, with no vibrations, against 10 heats measured on oxides' powders: 39% off on average (our mark is 25%), and 10 are too large in size; the changes between them are 59% off (mark 50%), and 26 of 33 go the right way. This missed our marks. r²SCAN+rVV10's adsorption energies of water and ammonia, with no vibrations, against 6 from thermal desorption off single faces of TiO2 and MgO: 24% off on average (our mark is 25%), and 5 are too large in size; the changes between them are 40% off (mark 50%), and 6 of 6 go the right way. This met our marks. r²SCAN+rVV10's surface energies with water, against 7 measured on powders: 62% off on average (our mark is 25%), and 0 are too large in size; the changes between them are 92% off (mark 50%), and 13 of 17 go the right way. This missed our marks. A search with twice the effort, from another seed, found a lower form, by over 0.02 J/m², in 3 of 34 films with an ending or moved ions that keep their phase. The largest gain was 0.09 J/m², or 8% of their mean surface energy. The records give the forms so found, but a film with no such start may have missed as much."], "members": [{"member": "1 × (H2O taken up) on each face", "note": "The bare film that its change counts from is only metastable, 0.04 J/m² over one that has left the phase, in r²SCAN+rVV10.", "r²SCAN+rVV10": 186.8, "r²SCAN": 162.9, "PBEsol": 148.0, "LDA": 120.7, "one-shot HSE06": 170.7, "HSE06": 170.0}, {"member": "2 × (H2O taken up) on each face", "note": "The bare film that its change counts from is only metastable, 0.04 J/m² over one that has left the phase, in r²SCAN+rVV10.", "r²SCAN+rVV10": 20.4, "r²SCAN": 23.9, "PBEsol": 6.8, "LDA": -83.1, "one-shot HSE06": 68.3, "HSE06": 67.3}, {"member": "3 × (H2O taken up) on each face", "note": "The bare film that its change counts from is only metastable, 0.04 J/m² over one that has left the phase, in r²SCAN+rVV10. Some of its molecules are on no cation, and its levels depend on how those are turned, so they aren't compared.", "r²SCAN+rVV10": -102.8, "r²SCAN": -79.8, "PBEsol": -96.9, "LDA": -237.9, "one-shot HSE06": -15.3, "HSE06": -17.3}, {"member": "4 × (H2O taken up) on each face", "note": "The bare film that its change counts from is only metastable, 0.04 J/m² over one that has left the phase, in r²SCAN+rVV10. Some of its molecules are on no cation, and its levels depend on how those are turned, so they aren't compared.", "r²SCAN+rVV10": -248.0, "r²SCAN": -204.6, "PBEsol": -226.7, "LDA": -424.6, "one-shot HSE06": -119.8, "HSE06": -123.0}], "agreement": {"margin": 3.0, "all methods": {"on_each_member's_sign": {"agree": 3, "disagree": 1}, "on_each_pair's_order": {"agree": 6, "disagree": 0}}, "r²SCAN against r²SCAN+rVV10": {"on_each_member's_sign": {"agree": 4, "disagree": 0}, "on_each_pair's_order": {"agree": 6, "disagree": 0}, "mean_difference": 11.5, "mean_absolute_difference_as_percent_of_the_mean_size": 16.8, "mean_absolute_difference_in_changes_between_members_as_percent_of_their_mean_size": 15.5}, "PBEsol against r²SCAN+rVV10": {"on_each_member's_sign": {"agree": 4, "disagree": 0}, "on_each_pair's_order": {"agree": 6, "disagree": 0}, "mean_difference": -6.3, "mean_absolute_difference_as_percent_of_the_mean_size": 14.3, "mean_absolute_difference_in_changes_between_members_as_percent_of_their_mean_size": 14.0}, "LDA against r²SCAN+rVV10": {"on_each_member's_sign": {"agree": 3, "disagree": 1}, "on_each_pair's_order": {"agree": 6, "disagree": 0}, "mean_difference": -120.0, "mean_absolute_difference_as_percent_of_the_mean_size": 86.3, "mean_absolute_difference_in_changes_between_members_as_percent_of_their_mean_size": 25.4}, "one-shot HSE06 against r²SCAN+rVV10": {"on_each_member's_sign": {"agree": 4, "disagree": 0}, "on_each_pair's_order": {"agree": 6, "disagree": 0}, "mean_difference": 61.9, "mean_absolute_difference_as_percent_of_the_mean_size": 50.1, "mean_absolute_difference_in_changes_between_members_as_percent_of_their_mean_size": 33.1}, "HSE06 against r²SCAN+rVV10": {"on_each_member's_sign": {"agree": 4, "disagree": 0}, "on_each_pair's_order": {"agree": 6, "disagree": 0}, "mean_difference": 60.1, "mean_absolute_difference_as_percent_of_the_mean_size": 49.1, "mean_absolute_difference_in_changes_between_members_as_percent_of_their_mean_size": 32.5}}}, {"quantity": "the energy of the change from the bare film, against free H2O at 0 K, in eV for each (H2O taken up)", "methods_and_checks": ["Single points, in VASP unless another code is named, on r²SCAN+rVV10 structures that the learned potential PET-MAD searched, at 0 K with static nuclei. One-shot HSE06 is HSE06's energy and levels on r²SCAN+rVV10's orbitals, without self-consistency. r²SCAN+rVV10's adsorption energies of water, with no vibrations, against 10 heats measured on oxides' powders: 39% off on average (our mark is 25%), and 10 are too large in size; the changes between them are 59% off (mark 50%), and 26 of 33 go the right way. This missed our marks. r²SCAN+rVV10's adsorption energies of water and ammonia, with no vibrations, against 6 from thermal desorption off single faces of TiO2 and MgO: 24% off on average (our mark is 25%), and 5 are too large in size; the changes between them are 40% off (mark 50%), and 6 of 6 go the right way. This met our marks. r²SCAN+rVV10's surface energies with water, against 7 measured on powders: 62% off on average (our mark is 25%), and 0 are too large in size; the changes between them are 92% off (mark 50%), and 13 of 17 go the right way. This missed our marks. A search with twice the effort, from another seed, found a lower form, by over 0.02 J/m², in 3 of 34 films with an ending or moved ions that keep their phase. The largest gain was 0.09 J/m², or 8% of their mean surface energy. The records give the forms so found, but a film with no such start may have missed as much."], "members": [{"member": "1 × (H2O taken up) on each face", "note": "The bare film that its change counts from is only metastable, 0.04 J/m² over one that has left the phase, in r²SCAN+rVV10.", "r²SCAN+rVV10": -2.094, "r²SCAN": -1.9, "PBEsol": -1.901, "LDA": -2.436, "one-shot HSE06": -1.683, "HSE06": -1.685}, {"member": "2 × (H2O taken up) on each face", "note": "The bare film that its change counts from is only metastable, 0.04 J/m² over one that has left the phase, in r²SCAN+rVV10.", "r²SCAN+rVV10": -1.546, "r²SCAN": -1.367, "PBEsol": -1.374, "LDA": -1.829, "one-shot HSE06": -1.149, "HSE06": -1.151}, {"member": "3 × (H2O taken up) on each face", "note": "The bare film that its change counts from is only metastable, 0.04 J/m² over one that has left the phase, in r²SCAN+rVV10. Some of its molecules are on no cation, and its levels depend on how those are turned, so they aren't compared.", "r²SCAN+rVV10": -1.277, "r²SCAN": -1.119, "PBEsol": -1.123, "LDA": -1.529, "one-shot HSE06": -0.933, "HSE06": -0.936}, {"member": "4 × (H2O taken up) on each face", "note": "The bare film that its change counts from is only metastable, 0.04 J/m² over one that has left the phase, in r²SCAN+rVV10. Some of its molecules are on no cation, and its levels depend on how those are turned, so they aren't compared.", "r²SCAN+rVV10": -1.176, "r²SCAN": -1.026, "PBEsol": -1.037, "LDA": -1.427, "one-shot HSE06": -0.857, "HSE06": -0.861}], "agreement": {"margin": 0.03, "all methods": {"on_each_member's_sign": {"agree": 4, "disagree": 0}, "on_each_pair's_order": {"agree": 6, "disagree": 0}}, "r²SCAN against r²SCAN+rVV10": {"on_each_member's_sign": {"agree": 4, "disagree": 0}, "on_each_pair's_order": {"agree": 6, "disagree": 0}, "mean_difference": 0.17, "mean_absolute_difference_as_percent_of_the_mean_size": 11.2, "mean_absolute_difference_in_changes_between_members_as_percent_of_their_mean_size": 5.1}, "PBEsol against r²SCAN+rVV10": {"on_each_member's_sign": {"agree": 4, "disagree": 0}, "on_each_pair's_order": {"agree": 6, "disagree": 0}, "mean_difference": 0.164, "mean_absolute_difference_as_percent_of_the_mean_size": 10.8, "mean_absolute_difference_in_changes_between_members_as_percent_of_their_mean_size": 6.0}, "LDA against r²SCAN+rVV10": {"on_each_member's_sign": {"agree": 4, "disagree": 0}, "on_each_pair's_order": {"agree": 6, "disagree": 0}, "mean_difference": -0.282, "mean_absolute_difference_as_percent_of_the_mean_size": 18.5, "mean_absolute_difference_in_changes_between_members_as_percent_of_their_mean_size": 10.1}, "one-shot HSE06 against r²SCAN+rVV10": {"on_each_member's_sign": {"agree": 4, "disagree": 0}, "on_each_pair's_order": {"agree": 6, "disagree": 0}, "mean_difference": 0.368, "mean_absolute_difference_as_percent_of_the_mean_size": 24.1, "mean_absolute_difference_in_changes_between_members_as_percent_of_their_mean_size": 10.9}, "HSE06 against r²SCAN+rVV10": {"on_each_member's_sign": {"agree": 4, "disagree": 0}, "on_each_pair's_order": {"agree": 6, "disagree": 0}, "mean_difference": 0.365, "mean_absolute_difference_as_percent_of_the_mean_size": 24.0, "mean_absolute_difference_in_changes_between_members_as_percent_of_their_mean_size": 11.1}}}, {"quantity": "the mean surface energy of its two faces, against free HF at 0 K, in J/m²", "methods_and_checks": ["Single points, in VASP unless another code is named, on r²SCAN+rVV10 structures that the learned potential PET-MAD searched, at 0 K with static nuclei. One-shot HSE06 is HSE06's energy and levels on r²SCAN+rVV10's orbitals, without self-consistency. It hasn't been checked against measurements. A search with twice the effort, from another seed, found a lower form, by over 0.02 J/m², in 3 of 34 films with an ending or moved ions that keep their phase. The largest gain was 0.09 J/m², or 8% of their mean surface energy. The records give the forms so found, but a film with no such start may have missed as much."], "members": [{"member": "1 × (HF taken up) on each face", "note": "The bare film that its change counts from is only metastable, 0.04 J/m² over one that has left the phase, in r²SCAN+rVV10.", "r²SCAN+rVV10": 0.262, "r²SCAN": 0.088, "PBEsol": 0.089, "LDA": 0.071, "one-shot HSE06": 0.087, "HSE06": 0.084}, {"member": "2 × (HF taken up) on each face", "note": "The bare film that its change counts from is only metastable, 0.04 J/m² over one that has left the phase, in r²SCAN+rVV10.", "r²SCAN+rVV10": -0.834, "r²SCAN": -0.927, "PBEsol": -0.817, "LDA": -1.056, "one-shot HSE06": -0.802, "HSE06": -0.807}], "agreement": {"margin": 0.02, "all methods": {"on_each_member's_sign": {"agree": 2, "disagree": 0}, "on_each_pair's_order": {"agree": 1, "disagree": 0}}, "r²SCAN against r²SCAN+rVV10": {"on_each_member's_sign": {"agree": 2, "disagree": 0}, "on_each_pair's_order": {"agree": 1, "disagree": 0}, "mean_difference": -0.134, "mean_absolute_difference_as_percent_of_the_mean_size": 24.4, "mean_absolute_difference_in_changes_between_members_as_percent_of_their_mean_size": 7.4}, "PBEsol against r²SCAN+rVV10": {"on_each_member's_sign": {"agree": 2, "disagree": 0}, "on_each_pair's_order": {"agree": 1, "disagree": 0}, "mean_difference": -0.078, "mean_absolute_difference_as_percent_of_the_mean_size": 17.3, "mean_absolute_difference_in_changes_between_members_as_percent_of_their_mean_size": 17.3}, "LDA against r²SCAN+rVV10": {"on_each_member's_sign": {"agree": 2, "disagree": 0}, "on_each_pair's_order": {"agree": 1, "disagree": 0}, "mean_difference": -0.207, "mean_absolute_difference_as_percent_of_the_mean_size": 37.7, "mean_absolute_difference_in_changes_between_members_as_percent_of_their_mean_size": 2.8}, "one-shot HSE06 against r²SCAN+rVV10": {"on_each_member's_sign": {"agree": 2, "disagree": 0}, "on_each_pair's_order": {"agree": 1, "disagree": 0}, "mean_difference": -0.0715, "mean_absolute_difference_as_percent_of_the_mean_size": 18.9, "mean_absolute_difference_in_changes_between_members_as_percent_of_their_mean_size": 18.9}, "HSE06 against r²SCAN+rVV10": {"on_each_member's_sign": {"agree": 2, "disagree": 0}, "on_each_pair's_order": {"agree": 1, "disagree": 0}, "mean_difference": -0.0755, "mean_absolute_difference_as_percent_of_the_mean_size": 18.7, "mean_absolute_difference_in_changes_between_members_as_percent_of_their_mean_size": 18.7}}}, {"quantity": "the film's energy over the compound's usual crystal, against free HF at 0 K, in meV per cation", "methods_and_checks": ["Single points, in VASP unless another code is named, on r²SCAN+rVV10 structures that the learned potential PET-MAD searched, at 0 K with static nuclei. One-shot HSE06 is HSE06's energy and levels on r²SCAN+rVV10's orbitals, without self-consistency. It hasn't been checked against measurements. A search with twice the effort, from another seed, found a lower form, by over 0.02 J/m², in 3 of 34 films with an ending or moved ions that keep their phase. The largest gain was 0.09 J/m², or 8% of their mean surface energy. The records give the forms so found, but a film with no such start may have missed as much."], "members": [{"member": "1 × (HF taken up) on each face", "note": "The bare film that its change counts from is only metastable, 0.04 J/m² over one that has left the phase, in r²SCAN+rVV10.", "r²SCAN+rVV10": 108.1, "r²SCAN": 77.9, "PBEsol": 78.8, "LDA": 62.0, "one-shot HSE06": 89.1, "HSE06": 88.7}, {"member": "2 × (HF taken up) on each face", "note": "The bare film that its change counts from is only metastable, 0.04 J/m² over one that has left the phase, in r²SCAN+rVV10.", "r²SCAN+rVV10": -182.4, "r²SCAN": -191.2, "PBEsol": -161.5, "LDA": -236.8, "one-shot HSE06": -146.6, "HSE06": -147.5}], "agreement": {"margin": 3.0, "all methods": {"on_each_member's_sign": {"agree": 2, "disagree": 0}, "on_each_pair's_order": {"agree": 1, "disagree": 0}}, "r²SCAN against r²SCAN+rVV10": {"on_each_member's_sign": {"agree": 2, "disagree": 0}, "on_each_pair's_order": {"agree": 1, "disagree": 0}, "mean_difference": -19.5, "mean_absolute_difference_as_percent_of_the_mean_size": 13.4, "mean_absolute_difference_in_changes_between_members_as_percent_of_their_mean_size": 7.4}, "PBEsol against r²SCAN+rVV10": {"on_each_member's_sign": {"agree": 2, "disagree": 0}, "on_each_pair's_order": {"agree": 1, "disagree": 0}, "mean_difference": -4.2, "mean_absolute_difference_as_percent_of_the_mean_size": 17.3, "mean_absolute_difference_in_changes_between_members_as_percent_of_their_mean_size": 17.3}, "LDA against r²SCAN+rVV10": {"on_each_member's_sign": {"agree": 2, "disagree": 0}, "on_each_pair's_order": {"agree": 1, "disagree": 0}, "mean_difference": -50.2, "mean_absolute_difference_as_percent_of_the_mean_size": 34.6, "mean_absolute_difference_in_changes_between_members_as_percent_of_their_mean_size": 2.9}, "one-shot HSE06 against r²SCAN+rVV10": {"on_each_member's_sign": {"agree": 2, "disagree": 0}, "on_each_pair's_order": {"agree": 1, "disagree": 0}, "mean_difference": 8.4, "mean_absolute_difference_as_percent_of_the_mean_size": 18.9, "mean_absolute_difference_in_changes_between_members_as_percent_of_their_mean_size": 18.9}, "HSE06 against r²SCAN+rVV10": {"on_each_member's_sign": {"agree": 2, "disagree": 0}, "on_each_pair's_order": {"agree": 1, "disagree": 0}, "mean_difference": 7.75, "mean_absolute_difference_as_percent_of_the_mean_size": 18.7, "mean_absolute_difference_in_changes_between_members_as_percent_of_their_mean_size": 18.7}}}, {"quantity": "the energy of the change from the bare film, against free HF at 0 K, in eV for each (HF taken up)", "methods_and_checks": ["Single points, in VASP unless another code is named, on r²SCAN+rVV10 structures that the learned potential PET-MAD searched, at 0 K with static nuclei. One-shot HSE06 is HSE06's energy and levels on r²SCAN+rVV10's orbitals, without self-consistency. It hasn't been checked against measurements. A search with twice the effort, from another seed, found a lower form, by over 0.02 J/m², in 3 of 34 films with an ending or moved ions that keep their phase. The largest gain was 0.09 J/m², or 8% of their mean surface energy. The records give the forms so found, but a film with no such start may have missed as much."], "members": [{"member": "1 × (HF taken up) on each face", "note": "The bare film that its change counts from is only metastable, 0.04 J/m² over one that has left the phase, in r²SCAN+rVV10.", "r²SCAN+rVV10": -2.566, "r²SCAN": -2.41, "PBEsol": -2.316, "LDA": -2.788, "one-shot HSE06": -2.172, "HSE06": -2.173}, {"member": "2 × (HF taken up) on each face", "note": "The bare film that its change counts from is only metastable, 0.04 J/m² over one that has left the phase, in r²SCAN+rVV10.", "r²SCAN+rVV10": -2.155, "r²SCAN": -2.012, "PBEsol": -1.879, "LDA": -2.29, "one-shot HSE06": -1.793, "HSE06": -1.795}], "agreement": {"margin": 0.03, "all methods": {"on_each_member's_sign": {"agree": 2, "disagree": 0}, "on_each_pair's_order": {"agree": 1, "disagree": 0}}, "r²SCAN against r²SCAN+rVV10": {"on_each_member's_sign": {"agree": 2, "disagree": 0}, "on_each_pair's_order": {"agree": 1, "disagree": 0}, "mean_difference": 0.149, "mean_absolute_difference_as_percent_of_the_mean_size": 6.3, "mean_absolute_difference_in_changes_between_members_as_percent_of_their_mean_size": 3.2}, "PBEsol against r²SCAN+rVV10": {"on_each_member's_sign": {"agree": 2, "disagree": 0}, "on_each_pair's_order": {"agree": 1, "disagree": 0}, "mean_difference": 0.263, "mean_absolute_difference_as_percent_of_the_mean_size": 11.1, "mean_absolute_difference_in_changes_between_members_as_percent_of_their_mean_size": 6.3}, "LDA against r²SCAN+rVV10": {"on_each_member's_sign": {"agree": 2, "disagree": 0}, "on_each_pair's_order": {"agree": 1, "disagree": 0}, "mean_difference": -0.179, "mean_absolute_difference_as_percent_of_the_mean_size": 7.6, "mean_absolute_difference_in_changes_between_members_as_percent_of_their_mean_size": 21.2}, "one-shot HSE06 against r²SCAN+rVV10": {"on_each_member's_sign": {"agree": 2, "disagree": 0}, "on_each_pair's_order": {"agree": 1, "disagree": 0}, "mean_difference": 0.378, "mean_absolute_difference_as_percent_of_the_mean_size": 16.0, "mean_absolute_difference_in_changes_between_members_as_percent_of_their_mean_size": 7.8}, "HSE06 against r²SCAN+rVV10": {"on_each_member's_sign": {"agree": 2, "disagree": 0}, "on_each_pair's_order": {"agree": 1, "disagree": 0}, "mean_difference": 0.376, "mean_absolute_difference_as_percent_of_the_mean_size": 16.0, "mean_absolute_difference_in_changes_between_members_as_percent_of_their_mean_size": 8.0}}}, {"quantity": "the mean surface energy of its two faces, against free HCl at 0 K, in J/m²", "methods_and_checks": ["Single points, in VASP unless another code is named, on r²SCAN+rVV10 structures that the learned potential PET-MAD searched, at 0 K with static nuclei. One-shot HSE06 is HSE06's energy and levels on r²SCAN+rVV10's orbitals, without self-consistency. It hasn't been checked against measurements. A search with twice the effort, from another seed, found a lower form, by over 0.02 J/m², in 3 of 34 films with an ending or moved ions that keep their phase. The largest gain was 0.09 J/m², or 8% of their mean surface energy. The records give the forms so found, but a film with no such start may have missed as much."], "members": [{"member": "1 × (HCl taken up) on each face", "note": "The bare film that its change counts from is only metastable, 0.04 J/m² over one that has left the phase, in r²SCAN+rVV10.", "r²SCAN+rVV10": 0.774, "r²SCAN": 0.651, "PBEsol": 0.536, "LDA": 0.499, "one-shot HSE06": 0.6, "HSE06": 0.595}, {"member": "2 × (HCl taken up) on each face", "note": "The bare film that its change counts from is only metastable, 0.04 J/m² over one that has left the phase, in r²SCAN+rVV10.", "r²SCAN+rVV10": -0.038, "r²SCAN": -0.017, "PBEsol": -0.078, "LDA": -0.384, "one-shot HSE06": 0.039, "HSE06": 0.033}], "agreement": {"margin": 0.02, "all methods": {"on_each_member's_sign": {"agree": 1, "disagree": 1}, "on_each_pair's_order": {"agree": 1, "disagree": 0}}, "r²SCAN against r²SCAN+rVV10": {"on_each_member's_sign": {"agree": 1, "disagree": 0, "too_close_to_tell": 1}, "on_each_pair's_order": {"agree": 1, "disagree": 0}, "mean_difference": -0.051, "mean_absolute_difference_as_percent_of_the_mean_size": 17.7, "mean_absolute_difference_in_changes_between_members_as_percent_of_their_mean_size": 17.7}, "PBEsol against r²SCAN+rVV10": {"on_each_member's_sign": {"agree": 2, "disagree": 0}, "on_each_pair's_order": {"agree": 1, "disagree": 0}, "mean_difference": -0.139, "mean_absolute_difference_as_percent_of_the_mean_size": 34.2, "mean_absolute_difference_in_changes_between_members_as_percent_of_their_mean_size": 24.4}, "LDA against r²SCAN+rVV10": {"on_each_member's_sign": {"agree": 2, "disagree": 0}, "on_each_pair's_order": {"agree": 1, "disagree": 0}, "mean_difference": -0.31, "mean_absolute_difference_as_percent_of_the_mean_size": 76.5, "mean_absolute_difference_in_changes_between_members_as_percent_of_their_mean_size": 8.7}, "one-shot HSE06 against r²SCAN+rVV10": {"on_each_member's_sign": {"agree": 1, "disagree": 1}, "on_each_pair's_order": {"agree": 1, "disagree": 0}, "mean_difference": -0.0485, "mean_absolute_difference_as_percent_of_the_mean_size": 30.9, "mean_absolute_difference_in_changes_between_members_as_percent_of_their_mean_size": 30.9}, "HSE06 against r²SCAN+rVV10": {"on_each_member's_sign": {"agree": 1, "disagree": 1}, "on_each_pair's_order": {"agree": 1, "disagree": 0}, "mean_difference": -0.054, "mean_absolute_difference_as_percent_of_the_mean_size": 30.8, "mean_absolute_difference_in_changes_between_members_as_percent_of_their_mean_size": 30.8}}}, {"quantity": "the film's energy over the compound's usual crystal, against free HCl at 0 K, in meV per cation", "methods_and_checks": ["Single points, in VASP unless another code is named, on r²SCAN+rVV10 structures that the learned potential PET-MAD searched, at 0 K with static nuclei. One-shot HSE06 is HSE06's energy and levels on r²SCAN+rVV10's orbitals, without self-consistency. It hasn't been checked against measurements. A search with twice the effort, from another seed, found a lower form, by over 0.02 J/m², in 3 of 34 films with an ending or moved ions that keep their phase. The largest gain was 0.09 J/m², or 8% of their mean surface energy. The records give the forms so found, but a film with no such start may have missed as much."], "members": [{"member": "1 × (HCl taken up) on each face", "note": "The bare film that its change counts from is only metastable, 0.04 J/m² over one that has left the phase, in r²SCAN+rVV10.", "r²SCAN+rVV10": 244.1, "r²SCAN": 227.4, "PBEsol": 197.4, "LDA": 175.7, "one-shot HSE06": 225.2, "HSE06": 224.4}, {"member": "2 × (HCl taken up) on each face", "note": "The bare film that its change counts from is only metastable, 0.04 J/m² over one that has left the phase, in r²SCAN+rVV10.", "r²SCAN+rVV10": 28.5, "r²SCAN": 50.2, "PBEsol": 34.4, "LDA": -58.4, "one-shot HSE06": 76.5, "HSE06": 75.3}], "agreement": {"margin": 3.0, "all methods": {"on_each_member's_sign": {"agree": 1, "disagree": 1}, "on_each_pair's_order": {"agree": 1, "disagree": 0}}, "r²SCAN against r²SCAN+rVV10": {"on_each_member's_sign": {"agree": 2, "disagree": 0}, "on_each_pair's_order": {"agree": 1, "disagree": 0}, "mean_difference": 2.5, "mean_absolute_difference_as_percent_of_the_mean_size": 14.1, "mean_absolute_difference_in_changes_between_members_as_percent_of_their_mean_size": 17.8}, "PBEsol against r²SCAN+rVV10": {"on_each_member's_sign": {"agree": 2, "disagree": 0}, "on_each_pair's_order": {"agree": 1, "disagree": 0}, "mean_difference": -20.4, "mean_absolute_difference_as_percent_of_the_mean_size": 19.3, "mean_absolute_difference_in_changes_between_members_as_percent_of_their_mean_size": 24.4}, "LDA against r²SCAN+rVV10": {"on_each_member's_sign": {"agree": 1, "disagree": 1}, "on_each_pair's_order": {"agree": 1, "disagree": 0}, "mean_difference": -77.7, "mean_absolute_difference_as_percent_of_the_mean_size": 57.0, "mean_absolute_difference_in_changes_between_members_as_percent_of_their_mean_size": 8.6}, "one-shot HSE06 against r²SCAN+rVV10": {"on_each_member's_sign": {"agree": 2, "disagree": 0}, "on_each_pair's_order": {"agree": 1, "disagree": 0}, "mean_difference": 14.5, "mean_absolute_difference_as_percent_of_the_mean_size": 24.5, "mean_absolute_difference_in_changes_between_members_as_percent_of_their_mean_size": 31.0}, "HSE06 against r²SCAN+rVV10": {"on_each_member's_sign": {"agree": 2, "disagree": 0}, "on_each_pair's_order": {"agree": 1, "disagree": 0}, "mean_difference": 13.6, "mean_absolute_difference_as_percent_of_the_mean_size": 24.4, "mean_absolute_difference_in_changes_between_members_as_percent_of_their_mean_size": 30.8}}}, {"quantity": "the energy of the change from the bare film, against free HCl at 0 K, in eV for each (HCl taken up)", "methods_and_checks": ["Single points, in VASP unless another code is named, on r²SCAN+rVV10 structures that the learned potential PET-MAD searched, at 0 K with static nuclei. One-shot HSE06 is HSE06's energy and levels on r²SCAN+rVV10's orbitals, without self-consistency. It hasn't been checked against measurements. A search with twice the effort, from another seed, found a lower form, by over 0.02 J/m², in 3 of 34 films with an ending or moved ions that keep their phase. The largest gain was 0.09 J/m², or 8% of their mean surface energy. The records give the forms so found, but a film with no such start may have missed as much."], "members": [{"member": "1 × (HCl taken up) on each face", "note": "The bare film that its change counts from is only metastable, 0.04 J/m² over one that has left the phase, in r²SCAN+rVV10.", "r²SCAN+rVV10": -1.75, "r²SCAN": -1.513, "PBEsol": -1.604, "LDA": -2.106, "one-shot HSE06": -1.356, "HSE06": -1.359}, {"member": "2 × (HCl taken up) on each face", "note": "The bare film that its change counts from is only metastable, 0.04 J/m² over one that has left the phase, in r²SCAN+rVV10.", "r²SCAN+rVV10": -1.522, "r²SCAN": -1.288, "PBEsol": -1.291, "LDA": -1.755, "one-shot HSE06": -1.124, "HSE06": -1.126}], "agreement": {"margin": 0.03, "all methods": {"on_each_member's_sign": {"agree": 2, "disagree": 0}, "on_each_pair's_order": {"agree": 1, "disagree": 0}}, "r²SCAN against r²SCAN+rVV10": {"on_each_member's_sign": {"agree": 2, "disagree": 0}, "on_each_pair's_order": {"agree": 1, "disagree": 0}, "mean_difference": 0.236, "mean_absolute_difference_as_percent_of_the_mean_size": 14.4, "mean_absolute_difference_in_changes_between_members_as_percent_of_their_mean_size": 1.3}, "PBEsol against r²SCAN+rVV10": {"on_each_member's_sign": {"agree": 2, "disagree": 0}, "on_each_pair's_order": {"agree": 1, "disagree": 0}, "mean_difference": 0.189, "mean_absolute_difference_as_percent_of_the_mean_size": 11.5, "mean_absolute_difference_in_changes_between_members_as_percent_of_their_mean_size": 37.3}, "LDA against r²SCAN+rVV10": {"on_each_member's_sign": {"agree": 2, "disagree": 0}, "on_each_pair's_order": {"agree": 1, "disagree": 0}, "mean_difference": -0.294, "mean_absolute_difference_as_percent_of_the_mean_size": 18.0, "mean_absolute_difference_in_changes_between_members_as_percent_of_their_mean_size": 53.9}, "one-shot HSE06 against r²SCAN+rVV10": {"on_each_member's_sign": {"agree": 2, "disagree": 0}, "on_each_pair's_order": {"agree": 1, "disagree": 0}, "mean_difference": 0.396, "mean_absolute_difference_as_percent_of_the_mean_size": 24.2, "mean_absolute_difference_in_changes_between_members_as_percent_of_their_mean_size": 1.8}, "HSE06 against r²SCAN+rVV10": {"on_each_member's_sign": {"agree": 2, "disagree": 0}, "on_each_pair's_order": {"agree": 1, "disagree": 0}, "mean_difference": 0.394, "mean_absolute_difference_as_percent_of_the_mean_size": 24.1, "mean_absolute_difference_in_changes_between_members_as_percent_of_their_mean_size": 2.2}}}, {"quantity": "the mean surface energy of its two faces, against free NH3 at 0 K, in J/m²", "methods_and_checks": ["Single points, in VASP unless another code is named, on r²SCAN+rVV10 structures that the learned potential PET-MAD searched, at 0 K with static nuclei. One-shot HSE06 is HSE06's energy and levels on r²SCAN+rVV10's orbitals, without self-consistency. r²SCAN+rVV10's adsorption energies of water, with no vibrations, against 10 heats measured on oxides' powders: 39% off on average (our mark is 25%), and 10 are too large in size; the changes between them are 59% off (mark 50%), and 26 of 33 go the right way. This missed our marks. r²SCAN+rVV10's adsorption energies of water and ammonia, with no vibrations, against 6 from thermal desorption off single faces of TiO2 and MgO: 24% off on average (our mark is 25%), and 5 are too large in size; the changes between them are 40% off (mark 50%), and 6 of 6 go the right way. This met our marks. r²SCAN+rVV10's surface energies with water, against 7 measured on powders: 62% off on average (our mark is 25%), and 0 are too large in size; the changes between them are 92% off (mark 50%), and 13 of 17 go the right way. This missed our marks. A search with twice the effort, from another seed, found a lower form, by over 0.02 J/m², in 3 of 34 films with an ending or moved ions that keep their phase. The largest gain was 0.09 J/m², or 8% of their mean surface energy. The records give the forms so found, but a film with no such start may have missed as much."], "members": [{"member": "1 × (NH3 taken up) on each face", "note": "A film that we count as having left this phase is 0.07 J/m² lower in r²SCAN+rVV10. The bare film that its change counts from is only metastable, 0.04 J/m² over one that has left the phase, in r²SCAN+rVV10.", "r²SCAN+rVV10": 1.022, "r²SCAN": 0.891, "PBEsol": 0.758, "LDA": 0.696, "one-shot HSE06": 0.848, "HSE06": 0.843}, {"member": "2 × (NH3 taken up) on each face", "note": "The first empty level of the film lies so near the vacuum's that it may be a state of the vacuum. The bare film that its change counts from is only metastable, 0.04 J/m² over one that has left the phase, in r²SCAN+rVV10.", "r²SCAN+rVV10": 0.573, "r²SCAN": 0.527, "PBEsol": 0.444, "LDA": 0.229, "one-shot HSE06": 0.6, "HSE06": 0.594}], "agreement": {"margin": 0.02, "all methods": {"on_each_member's_sign": {"agree": 2, "disagree": 0}, "on_each_pair's_order": {"agree": 1, "disagree": 0}}, "r²SCAN against r²SCAN+rVV10": {"on_each_member's_sign": {"agree": 2, "disagree": 0}, "on_each_pair's_order": {"agree": 1, "disagree": 0}, "mean_difference": -0.0885, "mean_absolute_difference_as_percent_of_the_mean_size": 11.1, "mean_absolute_difference_in_changes_between_members_as_percent_of_their_mean_size": 18.9}, "PBEsol against r²SCAN+rVV10": {"on_each_member's_sign": {"agree": 2, "disagree": 0}, "on_each_pair's_order": {"agree": 1, "disagree": 0}, "mean_difference": -0.196, "mean_absolute_difference_as_percent_of_the_mean_size": 24.6, "mean_absolute_difference_in_changes_between_members_as_percent_of_their_mean_size": 30.1}, "LDA against r²SCAN+rVV10": {"on_each_member's_sign": {"agree": 2, "disagree": 0}, "on_each_pair's_order": {"agree": 1, "disagree": 0}, "mean_difference": -0.335, "mean_absolute_difference_as_percent_of_the_mean_size": 42.0, "mean_absolute_difference_in_changes_between_members_as_percent_of_their_mean_size": 4.0}, "one-shot HSE06 against r²SCAN+rVV10": {"on_each_member's_sign": {"agree": 2, "disagree": 0}, "on_each_pair's_order": {"agree": 1, "disagree": 0}, "mean_difference": -0.0735, "mean_absolute_difference_as_percent_of_the_mean_size": 12.6, "mean_absolute_difference_in_changes_between_members_as_percent_of_their_mean_size": 44.8}, "HSE06 against r²SCAN+rVV10": {"on_each_member's_sign": {"agree": 2, "disagree": 0}, "on_each_pair's_order": {"agree": 1, "disagree": 0}, "mean_difference": -0.079, "mean_absolute_difference_as_percent_of_the_mean_size": 12.5, "mean_absolute_difference_in_changes_between_members_as_percent_of_their_mean_size": 44.5}}}, {"quantity": "the film's energy over the compound's usual crystal, against free NH3 at 0 K, in meV per cation", "methods_and_checks": ["Single points, in VASP unless another code is named, on r²SCAN+rVV10 structures that the learned potential PET-MAD searched, at 0 K with static nuclei. One-shot HSE06 is HSE06's energy and levels on r²SCAN+rVV10's orbitals, without self-consistency. r²SCAN+rVV10's adsorption energies of water, with no vibrations, against 10 heats measured on oxides' powders: 39% off on average (our mark is 25%), and 10 are too large in size; the changes between them are 59% off (mark 50%), and 26 of 33 go the right way. This missed our marks. r²SCAN+rVV10's adsorption energies of water and ammonia, with no vibrations, against 6 from thermal desorption off single faces of TiO2 and MgO: 24% off on average (our mark is 25%), and 5 are too large in size; the changes between them are 40% off (mark 50%), and 6 of 6 go the right way. This met our marks. r²SCAN+rVV10's surface energies with water, against 7 measured on powders: 62% off on average (our mark is 25%), and 0 are too large in size; the changes between them are 92% off (mark 50%), and 13 of 17 go the right way. This missed our marks. A search with twice the effort, from another seed, found a lower form, by over 0.02 J/m², in 3 of 34 films with an ending or moved ions that keep their phase. The largest gain was 0.09 J/m², or 8% of their mean surface energy. The records give the forms so found, but a film with no such start may have missed as much."], "members": [{"member": "1 × (NH3 taken up) on each face", "note": "A film that we count as having left this phase is 0.07 J/m² lower in r²SCAN+rVV10. The bare film that its change counts from is only metastable, 0.04 J/m² over one that has left the phase, in r²SCAN+rVV10.", "r²SCAN+rVV10": 309.8, "r²SCAN": 290.9, "PBEsol": 256.4, "LDA": 227.9, "one-shot HSE06": 291.0, "HSE06": 290.1}, {"member": "2 × (NH3 taken up) on each face", "note": "The first empty level of the film lies so near the vacuum's that it may be a state of the vacuum. The bare film that its change counts from is only metastable, 0.04 J/m² over one that has left the phase, in r²SCAN+rVV10.", "r²SCAN+rVV10": 190.7, "r²SCAN": 194.5, "PBEsol": 172.9, "LDA": 104.0, "one-shot HSE06": 225.2, "HSE06": 224.0}], "agreement": {"margin": 3.0, "all methods": {"on_each_member's_sign": {"agree": 2, "disagree": 0}, "on_each_pair's_order": {"agree": 1, "disagree": 0}}, "r²SCAN against r²SCAN+rVV10": {"on_each_member's_sign": {"agree": 2, "disagree": 0}, "on_each_pair's_order": {"agree": 1, "disagree": 0}, "mean_difference": -7.55, "mean_absolute_difference_as_percent_of_the_mean_size": 4.5, "mean_absolute_difference_in_changes_between_members_as_percent_of_their_mean_size": 19.1}, "PBEsol against r²SCAN+rVV10": {"on_each_member's_sign": {"agree": 2, "disagree": 0}, "on_each_pair's_order": {"agree": 1, "disagree": 0}, "mean_difference": -35.6, "mean_absolute_difference_as_percent_of_the_mean_size": 14.2, "mean_absolute_difference_in_changes_between_members_as_percent_of_their_mean_size": 29.9}, "LDA against r²SCAN+rVV10": {"on_each_member's_sign": {"agree": 2, "disagree": 0}, "on_each_pair's_order": {"agree": 1, "disagree": 0}, "mean_difference": -84.3, "mean_absolute_difference_as_percent_of_the_mean_size": 33.7, "mean_absolute_difference_in_changes_between_members_as_percent_of_their_mean_size": 4.0}, "one-shot HSE06 against r²SCAN+rVV10": {"on_each_member's_sign": {"agree": 2, "disagree": 0}, "on_each_pair's_order": {"agree": 1, "disagree": 0}, "mean_difference": 7.85, "mean_absolute_difference_as_percent_of_the_mean_size": 10.6, "mean_absolute_difference_in_changes_between_members_as_percent_of_their_mean_size": 44.8}, "HSE06 against r²SCAN+rVV10": {"on_each_member's_sign": {"agree": 2, "disagree": 0}, "on_each_pair's_order": {"agree": 1, "disagree": 0}, "mean_difference": 6.8, "mean_absolute_difference_as_percent_of_the_mean_size": 10.6, "mean_absolute_difference_in_changes_between_members_as_percent_of_their_mean_size": 44.5}}}, {"quantity": "the energy of the change from the bare film, against free NH3 at 0 K, in eV for each (NH3 taken up)", "methods_and_checks": ["Single points, in VASP unless another code is named, on r²SCAN+rVV10 structures that the learned potential PET-MAD searched, at 0 K with static nuclei. One-shot HSE06 is HSE06's energy and levels on r²SCAN+rVV10's orbitals, without self-consistency. r²SCAN+rVV10's adsorption energies of water, with no vibrations, against 10 heats measured on oxides' powders: 39% off on average (our mark is 25%), and 10 are too large in size; the changes between them are 59% off (mark 50%), and 26 of 33 go the right way. This missed our marks. r²SCAN+rVV10's adsorption energies of water and ammonia, with no vibrations, against 6 from thermal desorption off single faces of TiO2 and MgO: 24% off on average (our mark is 25%), and 5 are too large in size; the changes between them are 40% off (mark 50%), and 6 of 6 go the right way. This met our marks. r²SCAN+rVV10's surface energies with water, against 7 measured on powders: 62% off on average (our mark is 25%), and 0 are too large in size; the changes between them are 92% off (mark 50%), and 13 of 17 go the right way. This missed our marks. A search with twice the effort, from another seed, found a lower form, by over 0.02 J/m², in 3 of 34 films with an ending or moved ions that keep their phase. The largest gain was 0.09 J/m², or 8% of their mean surface energy. The records give the forms so found, but a film with no such start may have missed as much."], "members": [{"member": "1 × (NH3 taken up) on each face", "note": "A film that we count as having left this phase is 0.07 J/m² lower in r²SCAN+rVV10. The bare film that its change counts from is only metastable, 0.04 J/m² over one that has left the phase, in r²SCAN+rVV10.", "r²SCAN+rVV10": -1.356, "r²SCAN": -1.132, "PBEsol": -1.25, "LDA": -1.793, "one-shot HSE06": -0.961, "HSE06": -0.964}, {"member": "2 × (NH3 taken up) on each face", "note": "The first empty level of the film lies so near the vacuum's that it may be a state of the vacuum. The bare film that its change counts from is only metastable, 0.04 J/m² over one that has left the phase, in r²SCAN+rVV10.", "r²SCAN+rVV10": -1.035, "r²SCAN": -0.855, "PBEsol": -0.876, "LDA": -1.268, "one-shot HSE06": -0.678, "HSE06": -0.68}], "agreement": {"margin": 0.03, "all methods": {"on_each_member's_sign": {"agree": 2, "disagree": 0}, "on_each_pair's_order": {"agree": 1, "disagree": 0}}, "r²SCAN against r²SCAN+rVV10": {"on_each_member's_sign": {"agree": 2, "disagree": 0}, "on_each_pair's_order": {"agree": 1, "disagree": 0}, "mean_difference": 0.202, "mean_absolute_difference_as_percent_of_the_mean_size": 16.9, "mean_absolute_difference_in_changes_between_members_as_percent_of_their_mean_size": 13.7}, "PBEsol against r²SCAN+rVV10": {"on_each_member's_sign": {"agree": 2, "disagree": 0}, "on_each_pair's_order": {"agree": 1, "disagree": 0}, "mean_difference": 0.133, "mean_absolute_difference_as_percent_of_the_mean_size": 11.1, "mean_absolute_difference_in_changes_between_members_as_percent_of_their_mean_size": 16.5}, "LDA against r²SCAN+rVV10": {"on_each_member's_sign": {"agree": 2, "disagree": 0}, "on_each_pair's_order": {"agree": 1, "disagree": 0}, "mean_difference": -0.335, "mean_absolute_difference_as_percent_of_the_mean_size": 28.0, "mean_absolute_difference_in_changes_between_members_as_percent_of_their_mean_size": 63.6}, "one-shot HSE06 against r²SCAN+rVV10": {"on_each_member's_sign": {"agree": 2, "disagree": 0}, "on_each_pair's_order": {"agree": 1, "disagree": 0}, "mean_difference": 0.376, "mean_absolute_difference_as_percent_of_the_mean_size": 31.5, "mean_absolute_difference_in_changes_between_members_as_percent_of_their_mean_size": 11.8}, "HSE06 against r²SCAN+rVV10": {"on_each_member's_sign": {"agree": 2, "disagree": 0}, "on_each_pair's_order": {"agree": 1, "disagree": 0}, "mean_difference": 0.373, "mean_absolute_difference_as_percent_of_the_mean_size": 31.2, "mean_absolute_difference_in_changes_between_members_as_percent_of_their_mean_size": 11.5}}}, {"quantity": "the mean surface energy of its two faces, against free HF and H2O at 0 K, in J/m²", "methods_and_checks": ["Single points, in VASP unless another code is named, on r²SCAN+rVV10 structures that the learned potential PET-MAD searched, at 0 K with static nuclei. One-shot HSE06 is HSE06's energy and levels on r²SCAN+rVV10's orbitals, without self-consistency. It hasn't been checked against measurements. A search with twice the effort, from another seed, found a lower form, by over 0.02 J/m², in 3 of 34 films with an ending or moved ions that keep their phase. The largest gain was 0.09 J/m², or 8% of their mean surface energy. The records give the forms so found, but a film with no such start may have missed as much."], "members": [{"member": "1 × (O replaced by 2 F) on each face", "note": "The bare film that its change counts from is only metastable, 0.04 J/m² over one that has left the phase, in r²SCAN+rVV10.", "r²SCAN+rVV10": 0.132, "r²SCAN": -0.072, "PBEsol": 0.007, "LDA": 0.043, "one-shot HSE06": -0.07, "HSE06": -0.073}, {"member": "2 × (O replaced by 2 F) on each face", "note": "The bare film that its change counts from is only metastable, 0.04 J/m² over one that has left the phase, in r²SCAN+rVV10.", "r²SCAN+rVV10": -1.089, "r²SCAN": -1.237, "PBEsol": -1.025, "LDA": -1.154, "one-shot HSE06": -1.088, "HSE06": -1.093}], "agreement": {"margin": 0.02, "all methods": {"on_each_member's_sign": {"agree": 1, "disagree": 1}, "on_each_pair's_order": {"agree": 1, "disagree": 0}}, "r²SCAN against r²SCAN+rVV10": {"on_each_member's_sign": {"agree": 1, "disagree": 1}, "on_each_pair's_order": {"agree": 1, "disagree": 0}, "mean_difference": -0.176, "mean_absolute_difference_as_percent_of_the_mean_size": 28.8, "mean_absolute_difference_in_changes_between_members_as_percent_of_their_mean_size": 4.6}, "PBEsol against r²SCAN+rVV10": {"on_each_member's_sign": {"agree": 1, "disagree": 0, "too_close_to_tell": 1}, "on_each_pair's_order": {"agree": 1, "disagree": 0}, "mean_difference": -0.0305, "mean_absolute_difference_as_percent_of_the_mean_size": 15.5, "mean_absolute_difference_in_changes_between_members_as_percent_of_their_mean_size": 15.5}, "LDA against r²SCAN+rVV10": {"on_each_member's_sign": {"agree": 2, "disagree": 0}, "on_each_pair's_order": {"agree": 1, "disagree": 0}, "mean_difference": -0.077, "mean_absolute_difference_as_percent_of_the_mean_size": 12.6, "mean_absolute_difference_in_changes_between_members_as_percent_of_their_mean_size": 2.0}, "one-shot HSE06 against r²SCAN+rVV10": {"on_each_member's_sign": {"agree": 1, "disagree": 1}, "on_each_pair's_order": {"agree": 1, "disagree": 0}, "mean_difference": -0.101, "mean_absolute_difference_as_percent_of_the_mean_size": 16.6, "mean_absolute_difference_in_changes_between_members_as_percent_of_their_mean_size": 16.6}, "HSE06 against r²SCAN+rVV10": {"on_each_member's_sign": {"agree": 1, "disagree": 1}, "on_each_pair's_order": {"agree": 1, "disagree": 0}, "mean_difference": -0.105, "mean_absolute_difference_as_percent_of_the_mean_size": 17.1, "mean_absolute_difference_in_changes_between_members_as_percent_of_their_mean_size": 16.5}}}, {"quantity": "the film's energy over the compound's usual crystal, against free HF and H2O at 0 K, in meV per cation", "methods_and_checks": ["Single points, in VASP unless another code is named, on r²SCAN+rVV10 structures that the learned potential PET-MAD searched, at 0 K with static nuclei. One-shot HSE06 is HSE06's energy and levels on r²SCAN+rVV10's orbitals, without self-consistency. It hasn't been checked against measurements. A search with twice the effort, from another seed, found a lower form, by over 0.02 J/m², in 3 of 34 films with an ending or moved ions that keep their phase. The largest gain was 0.09 J/m², or 8% of their mean surface energy. The records give the forms so found, but a film with no such start may have missed as much."], "members": [{"member": "1 × (O replaced by 2 F) on each face", "note": "The bare film that its change counts from is only metastable, 0.04 J/m² over one that has left the phase, in r²SCAN+rVV10.", "r²SCAN+rVV10": 73.8, "r²SCAN": 35.6, "PBEsol": 57.0, "LDA": 54.7, "one-shot HSE06": 47.6, "HSE06": 47.2}, {"member": "2 × (O replaced by 2 F) on each face", "note": "The bare film that its change counts from is only metastable, 0.04 J/m² over one that has left the phase, in r²SCAN+rVV10.", "r²SCAN+rVV10": -250.3, "r²SCAN": -273.5, "PBEsol": -216.8, "LDA": -262.8, "one-shot HSE06": -222.5, "HSE06": -223.3}], "agreement": {"margin": 3.0, "all methods": {"on_each_member's_sign": {"agree": 2, "disagree": 0}, "on_each_pair's_order": {"agree": 1, "disagree": 0}}, "r²SCAN against r²SCAN+rVV10": {"on_each_member's_sign": {"agree": 2, "disagree": 0}, "on_each_pair's_order": {"agree": 1, "disagree": 0}, "mean_difference": -30.7, "mean_absolute_difference_as_percent_of_the_mean_size": 18.9, "mean_absolute_difference_in_changes_between_members_as_percent_of_their_mean_size": 4.6}, "PBEsol against r²SCAN+rVV10": {"on_each_member's_sign": {"agree": 2, "disagree": 0}, "on_each_pair's_order": {"agree": 1, "disagree": 0}, "mean_difference": 8.35, "mean_absolute_difference_as_percent_of_the_mean_size": 15.5, "mean_absolute_difference_in_changes_between_members_as_percent_of_their_mean_size": 15.5}, "LDA against r²SCAN+rVV10": {"on_each_member's_sign": {"agree": 2, "disagree": 0}, "on_each_pair's_order": {"agree": 1, "disagree": 0}, "mean_difference": -15.8, "mean_absolute_difference_as_percent_of_the_mean_size": 9.8, "mean_absolute_difference_in_changes_between_members_as_percent_of_their_mean_size": 2.0}, "one-shot HSE06 against r²SCAN+rVV10": {"on_each_member's_sign": {"agree": 2, "disagree": 0}, "on_each_pair's_order": {"agree": 1, "disagree": 0}, "mean_difference": 0.8, "mean_absolute_difference_as_percent_of_the_mean_size": 16.7, "mean_absolute_difference_in_changes_between_members_as_percent_of_their_mean_size": 16.7}, "HSE06 against r²SCAN+rVV10": {"on_each_member's_sign": {"agree": 2, "disagree": 0}, "on_each_pair's_order": {"agree": 1, "disagree": 0}, "mean_difference": 0.2, "mean_absolute_difference_as_percent_of_the_mean_size": 16.5, "mean_absolute_difference_in_changes_between_members_as_percent_of_their_mean_size": 16.5}}}, {"quantity": "the energy of the change from the bare film, against free HF and H2O at 0 K, in eV for each (O replaced by 2 F)", "methods_and_checks": ["Single points, in VASP unless another code is named, on r²SCAN+rVV10 structures that the learned potential PET-MAD searched, at 0 K with static nuclei. One-shot HSE06 is HSE06's energy and levels on r²SCAN+rVV10's orbitals, without self-consistency. It hasn't been checked against measurements. A search with twice the effort, from another seed, found a lower form, by over 0.02 J/m², in 3 of 34 films with an ending or moved ions that keep their phase. The largest gain was 0.09 J/m², or 8% of their mean surface energy. The records give the forms so found, but a film with no such start may have missed as much."], "members": [{"member": "1 × (O replaced by 2 F) on each face", "note": "The bare film that its change counts from is only metastable, 0.04 J/m² over one that has left the phase, in r²SCAN+rVV10.", "r²SCAN+rVV10": -2.772, "r²SCAN": -2.664, "PBEsol": -2.447, "LDA": -2.832, "one-shot HSE06": -2.422, "HSE06": -2.422}, {"member": "2 × (O replaced by 2 F) on each face", "note": "The bare film that its change counts from is only metastable, 0.04 J/m² over one that has left the phase, in r²SCAN+rVV10.", "r²SCAN+rVV10": -2.358, "r²SCAN": -2.259, "PBEsol": -2.045, "LDA": -2.368, "one-shot HSE06": -2.021, "HSE06": -2.022}], "agreement": {"margin": 0.03, "all methods": {"on_each_member's_sign": {"agree": 2, "disagree": 0}, "on_each_pair's_order": {"agree": 1, "disagree": 0}}, "r²SCAN against r²SCAN+rVV10": {"on_each_member's_sign": {"agree": 2, "disagree": 0}, "on_each_pair's_order": {"agree": 1, "disagree": 0}, "mean_difference": 0.103, "mean_absolute_difference_as_percent_of_the_mean_size": 4.0, "mean_absolute_difference_in_changes_between_members_as_percent_of_their_mean_size": 2.2}, "PBEsol against r²SCAN+rVV10": {"on_each_member's_sign": {"agree": 2, "disagree": 0}, "on_each_pair's_order": {"agree": 1, "disagree": 0}, "mean_difference": 0.319, "mean_absolute_difference_as_percent_of_the_mean_size": 12.4, "mean_absolute_difference_in_changes_between_members_as_percent_of_their_mean_size": 2.9}, "LDA against r²SCAN+rVV10": {"on_each_member's_sign": {"agree": 2, "disagree": 0}, "on_each_pair's_order": {"agree": 1, "disagree": 0}, "mean_difference": -0.035, "mean_absolute_difference_as_percent_of_the_mean_size": 1.4, "mean_absolute_difference_in_changes_between_members_as_percent_of_their_mean_size": 12.1}, "one-shot HSE06 against r²SCAN+rVV10": {"on_each_member's_sign": {"agree": 2, "disagree": 0}, "on_each_pair's_order": {"agree": 1, "disagree": 0}, "mean_difference": 0.343, "mean_absolute_difference_as_percent_of_the_mean_size": 13.4, "mean_absolute_difference_in_changes_between_members_as_percent_of_their_mean_size": 3.1}, "HSE06 against r²SCAN+rVV10": {"on_each_member's_sign": {"agree": 2, "disagree": 0}, "on_each_pair's_order": {"agree": 1, "disagree": 0}, "mean_difference": 0.343, "mean_absolute_difference_as_percent_of_the_mean_size": 13.4, "mean_absolute_difference_in_changes_between_members_as_percent_of_their_mean_size": 3.4}}}, {"quantity": "the mean surface energy of its two faces, against free NH3 and H2O at 0 K, in J/m²", "methods_and_checks": ["Single points, in VASP unless another code is named, on r²SCAN+rVV10 structures that the learned potential PET-MAD searched, at 0 K with static nuclei. One-shot HSE06 is HSE06's energy and levels on r²SCAN+rVV10's orbitals, without self-consistency. It hasn't been checked against measurements. A search with twice the effort, from another seed, found a lower form, by over 0.02 J/m², in 3 of 34 films with an ending or moved ions that keep their phase. The largest gain was 0.09 J/m², or 8% of their mean surface energy. The records give the forms so found, but a film with no such start may have missed as much."], "members": [{"member": "1 × (O replaced by NH) on each face", "note": "The bare film that its change counts from is only metastable, 0.04 J/m² over one that has left the phase, in r²SCAN+rVV10.", "r²SCAN+rVV10": 2.535, "r²SCAN": 2.288, "PBEsol": 2.174, "LDA": 2.432, "one-shot HSE06": 2.094, "HSE06": 2.091}, {"member": "2 × (O replaced by NH) on each face", "note": "The bare film that its change counts from is only metastable, 0.04 J/m² over one that has left the phase, in r²SCAN+rVV10.", "r²SCAN+rVV10": 3.236, "r²SCAN": 3.017, "PBEsol": 2.762, "LDA": 3.01, "one-shot HSE06": 2.735, "HSE06": 2.731}, {"member": "1 × (3 O replaced by 2 N) on each face", "note": "The bare film that its change counts from is only metastable, 0.04 J/m² over one that has left the phase, in r²SCAN+rVV10.", "r²SCAN+rVV10": 5.3, "r²SCAN": 4.978, "PBEsol": 4.544, "LDA": 5.049, "one-shot HSE06": 4.517, "HSE06": 4.514}], "agreement": {"margin": 0.02, "all methods": {"on_each_member's_sign": {"agree": 3, "disagree": 0}, "on_each_pair's_order": {"agree": 3, "disagree": 0}}, "r²SCAN against r²SCAN+rVV10": {"on_each_member's_sign": {"agree": 3, "disagree": 0}, "on_each_pair's_order": {"agree": 3, "disagree": 0}, "mean_difference": -0.263, "mean_absolute_difference_as_percent_of_the_mean_size": 7.1, "mean_absolute_difference_in_changes_between_members_as_percent_of_their_mean_size": 3.7}, "PBEsol against r²SCAN+rVV10": {"on_each_member's_sign": {"agree": 3, "disagree": 0}, "on_each_pair's_order": {"agree": 3, "disagree": 0}, "mean_difference": -0.53, "mean_absolute_difference_as_percent_of_the_mean_size": 14.4, "mean_absolute_difference_in_changes_between_members_as_percent_of_their_mean_size": 14.3}, "LDA against r²SCAN+rVV10": {"on_each_member's_sign": {"agree": 3, "disagree": 0}, "on_each_pair's_order": {"agree": 3, "disagree": 0}, "mean_difference": -0.193, "mean_absolute_difference_as_percent_of_the_mean_size": 5.2, "mean_absolute_difference_in_changes_between_members_as_percent_of_their_mean_size": 5.4}, "one-shot HSE06 against r²SCAN+rVV10": {"on_each_member's_sign": {"agree": 3, "disagree": 0}, "on_each_pair's_order": {"agree": 3, "disagree": 0}, "mean_difference": -0.575, "mean_absolute_difference_as_percent_of_the_mean_size": 15.6, "mean_absolute_difference_in_changes_between_members_as_percent_of_their_mean_size": 12.4}, "HSE06 against r²SCAN+rVV10": {"on_each_member's_sign": {"agree": 3, "disagree": 0}, "on_each_pair's_order": {"agree": 3, "disagree": 0}, "mean_difference": -0.578, "mean_absolute_difference_as_percent_of_the_mean_size": 15.7, "mean_absolute_difference_in_changes_between_members_as_percent_of_their_mean_size": 12.4}}}, {"quantity": "the film's energy over the compound's usual crystal, against free NH3 and H2O at 0 K, in meV per cation", "methods_and_checks": ["Single points, in VASP unless another code is named, on r²SCAN+rVV10 structures that the learned potential PET-MAD searched, at 0 K with static nuclei. One-shot HSE06 is HSE06's energy and levels on r²SCAN+rVV10's orbitals, without self-consistency. It hasn't been checked against measurements. A search with twice the effort, from another seed, found a lower form, by over 0.02 J/m², in 3 of 34 films with an ending or moved ions that keep their phase. The largest gain was 0.09 J/m², or 8% of their mean surface energy. The records give the forms so found, but a film with no such start may have missed as much."], "members": [{"member": "1 × (O replaced by NH) on each face", "note": "The bare film that its change counts from is only metastable, 0.04 J/m² over one that has left the phase, in r²SCAN+rVV10.", "r²SCAN+rVV10": 711.2, "r²SCAN": 661.6, "PBEsol": 632.0, "LDA": 688.5, "one-shot HSE06": 621.5, "HSE06": 621.3}, {"member": "2 × (O replaced by NH) on each face", "note": "The bare film that its change counts from is only metastable, 0.04 J/m² over one that has left the phase, in r²SCAN+rVV10.", "r²SCAN+rVV10": 897.2, "r²SCAN": 854.9, "PBEsol": 787.8, "LDA": 841.9, "one-shot HSE06": 791.6, "HSE06": 791.1}, {"member": "1 × (3 O replaced by 2 N) on each face", "note": "The bare film that its change counts from is only metastable, 0.04 J/m² over one that has left the phase, in r²SCAN+rVV10.", "r²SCAN+rVV10": 1444.7, "r²SCAN": 1375.4, "PBEsol": 1260.7, "LDA": 1382.8, "one-shot HSE06": 1264.6, "HSE06": 1264.0}], "agreement": {"margin": 3.0, "all methods": {"on_each_member's_sign": {"agree": 3, "disagree": 0}, "on_each_pair's_order": {"agree": 3, "disagree": 0}}, "r²SCAN against r²SCAN+rVV10": {"on_each_member's_sign": {"agree": 3, "disagree": 0}, "on_each_pair's_order": {"agree": 3, "disagree": 0}, "mean_difference": -53.7, "mean_absolute_difference_as_percent_of_the_mean_size": 5.3, "mean_absolute_difference_in_changes_between_members_as_percent_of_their_mean_size": 3.7}, "PBEsol against r²SCAN+rVV10": {"on_each_member's_sign": {"agree": 3, "disagree": 0}, "on_each_pair's_order": {"agree": 3, "disagree": 0}, "mean_difference": -124.0, "mean_absolute_difference_as_percent_of_the_mean_size": 12.2, "mean_absolute_difference_in_changes_between_members_as_percent_of_their_mean_size": 14.3}, "LDA against r²SCAN+rVV10": {"on_each_member's_sign": {"agree": 3, "disagree": 0}, "on_each_pair's_order": {"agree": 3, "disagree": 0}, "mean_difference": -46.6, "mean_absolute_difference_as_percent_of_the_mean_size": 4.6, "mean_absolute_difference_in_changes_between_members_as_percent_of_their_mean_size": 5.3}, "one-shot HSE06 against r²SCAN+rVV10": {"on_each_member's_sign": {"agree": 3, "disagree": 0}, "on_each_pair's_order": {"agree": 3, "disagree": 0}, "mean_difference": -125.0, "mean_absolute_difference_as_percent_of_the_mean_size": 12.3, "mean_absolute_difference_in_changes_between_members_as_percent_of_their_mean_size": 12.3}, "HSE06 against r²SCAN+rVV10": {"on_each_member's_sign": {"agree": 3, "disagree": 0}, "on_each_pair's_order": {"agree": 3, "disagree": 0}, "mean_difference": -126.0, "mean_absolute_difference_as_percent_of_the_mean_size": 12.3, "mean_absolute_difference_in_changes_between_members_as_percent_of_their_mean_size": 12.4}}}, {"quantity": "the energy of the change from the bare film, against free NH3 and H2O at 0 K, in eV for each (O replaced by NH)", "methods_and_checks": ["Single points, in VASP unless another code is named, on r²SCAN+rVV10 structures that the learned potential PET-MAD searched, at 0 K with static nuclei. One-shot HSE06 is HSE06's energy and levels on r²SCAN+rVV10's orbitals, without self-consistency. It hasn't been checked against measurements. A search with twice the effort, from another seed, found a lower form, by over 0.02 J/m², in 3 of 34 films with an ending or moved ions that keep their phase. The largest gain was 0.09 J/m², or 8% of their mean surface energy. The records give the forms so found, but a film with no such start may have missed as much."], "members": [{"member": "1 × (O replaced by NH) on each face", "note": "The bare film that its change counts from is only metastable, 0.04 J/m² over one that has left the phase, in r²SCAN+rVV10.", "r²SCAN+rVV10": 1.053, "r²SCAN": 1.092, "PBEsol": 1.004, "LDA": 0.971, "one-shot HSE06": 1.022, "HSE06": 1.023}, {"member": "2 × (O replaced by NH) on each face", "note": "The bare film that its change counts from is only metastable, 0.04 J/m² over one that has left the phase, in r²SCAN+rVV10.", "r²SCAN+rVV10": 1.084, "r²SCAN": 1.126, "PBEsol": 0.969, "LDA": 0.946, "one-shot HSE06": 1.021, "HSE06": 1.021}], "agreement": {"margin": 0.03, "all methods": {"on_each_member's_sign": {"agree": 2, "disagree": 0}, "on_each_pair's_order": {"agree": 0, "disagree": 1}}, "r²SCAN against r²SCAN+rVV10": {"on_each_member's_sign": {"agree": 2, "disagree": 0}, "on_each_pair's_order": {"agree": 1, "disagree": 0}, "mean_difference": 0.0405, "mean_absolute_difference_as_percent_of_the_mean_size": 3.8, "mean_absolute_difference_in_changes_between_members_as_percent_of_their_mean_size": 9.7}, "PBEsol against r²SCAN+rVV10": {"on_each_member's_sign": {"agree": 2, "disagree": 0}, "on_each_pair's_order": {"agree": 0, "disagree": 1}, "mean_difference": -0.082, "mean_absolute_difference_as_percent_of_the_mean_size": 7.7, "mean_absolute_difference_in_changes_between_members_as_percent_of_their_mean_size": 212.9}, "LDA against r²SCAN+rVV10": {"on_each_member's_sign": {"agree": 2, "disagree": 0}, "on_each_pair's_order": {"agree": 0, "disagree": 0, "too_close_to_tell": 1}, "mean_difference": -0.11, "mean_absolute_difference_as_percent_of_the_mean_size": 10.3, "mean_absolute_difference_in_changes_between_members_as_percent_of_their_mean_size": 180.6}, "one-shot HSE06 against r²SCAN+rVV10": {"on_each_member's_sign": {"agree": 2, "disagree": 0}, "on_each_pair's_order": {"agree": 0, "disagree": 0, "too_close_to_tell": 1}, "mean_difference": -0.047, "mean_absolute_difference_as_percent_of_the_mean_size": 4.4, "mean_absolute_difference_in_changes_between_members_as_percent_of_their_mean_size": 103.2}, "HSE06 against r²SCAN+rVV10": {"on_each_member's_sign": {"agree": 2, "disagree": 0}, "on_each_pair's_order": {"agree": 0, "disagree": 0, "too_close_to_tell": 1}, "mean_difference": -0.0465, "mean_absolute_difference_as_percent_of_the_mean_size": 4.4, "mean_absolute_difference_in_changes_between_members_as_percent_of_their_mean_size": 106.5}}}, {"quantity": "the mean surface energy of its two faces, against free O2 at 0 K, in J/m²", "methods_and_checks": ["Single points, in VASP unless another code is named, on r²SCAN+rVV10 structures that the learned potential PET-MAD searched, at 0 K with static nuclei. One-shot HSE06 is HSE06's energy and levels on r²SCAN+rVV10's orbitals, without self-consistency. It hasn't been checked against measurements. A search with twice the effort, from another seed, found a lower form, by over 0.02 J/m², in 3 of 34 films with an ending or moved ions that keep their phase. The largest gain was 0.09 J/m², or 8% of their mean surface energy. The records give the forms so found, but a film with no such start may have missed as much."], "members": [{"member": "1 × (O added as a peroxide) on each face", "note": "The bare film that its change counts from is only metastable, 0.04 J/m² over one that has left the phase, in r²SCAN+rVV10.", "r²SCAN+rVV10": 1.84, "r²SCAN": 1.648, "PBEsol": 1.493, "LDA": 1.573, "one-shot HSE06": 1.611, "HSE06": 1.603}, {"member": "2 × (O added as a peroxide) on each face", "note": "The bare film that its change counts from is only metastable, 0.04 J/m² over one that has left the phase, in r²SCAN+rVV10.", "r²SCAN+rVV10": 2.256, "r²SCAN": 2.12, "PBEsol": 1.838, "LDA": 1.735, "one-shot HSE06": 2.128, "HSE06": 2.115}], "agreement": {"margin": 0.02, "all methods": {"on_each_member's_sign": {"agree": 2, "disagree": 0}, "on_each_pair's_order": {"agree": 1, "disagree": 0}}, "r²SCAN against r²SCAN+rVV10": {"on_each_member's_sign": {"agree": 2, "disagree": 0}, "on_each_pair's_order": {"agree": 1, "disagree": 0}, "mean_difference": -0.164, "mean_absolute_difference_as_percent_of_the_mean_size": 8.0, "mean_absolute_difference_in_changes_between_members_as_percent_of_their_mean_size": 13.5}, "PBEsol against r²SCAN+rVV10": {"on_each_member's_sign": {"agree": 2, "disagree": 0}, "on_each_pair's_order": {"agree": 1, "disagree": 0}, "mean_difference": -0.382, "mean_absolute_difference_as_percent_of_the_mean_size": 18.7, "mean_absolute_difference_in_changes_between_members_as_percent_of_their_mean_size": 17.1}, "LDA against r²SCAN+rVV10": {"on_each_member's_sign": {"agree": 2, "disagree": 0}, "on_each_pair's_order": {"agree": 1, "disagree": 0}, "mean_difference": -0.394, "mean_absolute_difference_as_percent_of_the_mean_size": 19.2, "mean_absolute_difference_in_changes_between_members_as_percent_of_their_mean_size": 61.1}, "one-shot HSE06 against r²SCAN+rVV10": {"on_each_member's_sign": {"agree": 2, "disagree": 0}, "on_each_pair's_order": {"agree": 1, "disagree": 0}, "mean_difference": -0.178, "mean_absolute_difference_as_percent_of_the_mean_size": 8.7, "mean_absolute_difference_in_changes_between_members_as_percent_of_their_mean_size": 24.3}, "HSE06 against r²SCAN+rVV10": {"on_each_member's_sign": {"agree": 2, "disagree": 0}, "on_each_pair's_order": {"agree": 1, "disagree": 0}, "mean_difference": -0.189, "mean_absolute_difference_as_percent_of_the_mean_size": 9.2, "mean_absolute_difference_in_changes_between_members_as_percent_of_their_mean_size": 23.1}}}, {"quantity": "the film's energy over the compound's usual crystal, against free O2 at 0 K, in meV per cation", "methods_and_checks": ["Single points, in VASP unless another code is named, on r²SCAN+rVV10 structures that the learned potential PET-MAD searched, at 0 K with static nuclei. One-shot HSE06 is HSE06's energy and levels on r²SCAN+rVV10's orbitals, without self-consistency. It hasn't been checked against measurements. A search with twice the effort, from another seed, found a lower form, by over 0.02 J/m², in 3 of 34 films with an ending or moved ions that keep their phase. The largest gain was 0.09 J/m², or 8% of their mean surface energy. The records give the forms so found, but a film with no such start may have missed as much."], "members": [{"member": "1 × (O added as a peroxide) on each face", "note": "The bare film that its change counts from is only metastable, 0.04 J/m² over one that has left the phase, in r²SCAN+rVV10.", "r²SCAN+rVV10": 526.8, "r²SCAN": 491.8, "PBEsol": 451.3, "LDA": 460.6, "one-shot HSE06": 493.6, "HSE06": 491.8}, {"member": "2 × (O added as a peroxide) on each face", "note": "The bare film that its change counts from is only metastable, 0.04 J/m² over one that has left the phase, in r²SCAN+rVV10.", "r²SCAN+rVV10": 637.2, "r²SCAN": 617.1, "PBEsol": 542.8, "LDA": 503.7, "one-shot HSE06": 630.8, "HSE06": 627.5}], "agreement": {"margin": 3.0, "all methods": {"on_each_member's_sign": {"agree": 2, "disagree": 0}, "on_each_pair's_order": {"agree": 1, "disagree": 0}}, "r²SCAN against r²SCAN+rVV10": {"on_each_member's_sign": {"agree": 2, "disagree": 0}, "on_each_pair's_order": {"agree": 1, "disagree": 0}, "mean_difference": -27.5, "mean_absolute_difference_as_percent_of_the_mean_size": 4.7, "mean_absolute_difference_in_changes_between_members_as_percent_of_their_mean_size": 13.5}, "PBEsol against r²SCAN+rVV10": {"on_each_member's_sign": {"agree": 2, "disagree": 0}, "on_each_pair's_order": {"agree": 1, "disagree": 0}, "mean_difference": -85.0, "mean_absolute_difference_as_percent_of_the_mean_size": 14.6, "mean_absolute_difference_in_changes_between_members_as_percent_of_their_mean_size": 17.1}, "LDA against r²SCAN+rVV10": {"on_each_member's_sign": {"agree": 2, "disagree": 0}, "on_each_pair's_order": {"agree": 1, "disagree": 0}, "mean_difference": -99.8, "mean_absolute_difference_as_percent_of_the_mean_size": 17.2, "mean_absolute_difference_in_changes_between_members_as_percent_of_their_mean_size": 61.0}, "one-shot HSE06 against r²SCAN+rVV10": {"on_each_member's_sign": {"agree": 2, "disagree": 0}, "on_each_pair's_order": {"agree": 1, "disagree": 0}, "mean_difference": -19.8, "mean_absolute_difference_as_percent_of_the_mean_size": 3.4, "mean_absolute_difference_in_changes_between_members_as_percent_of_their_mean_size": 24.3}, "HSE06 against r²SCAN+rVV10": {"on_each_member's_sign": {"agree": 2, "disagree": 0}, "on_each_pair's_order": {"agree": 1, "disagree": 0}, "mean_difference": -22.3, "mean_absolute_difference_as_percent_of_the_mean_size": 3.8, "mean_absolute_difference_in_changes_between_members_as_percent_of_their_mean_size": 22.9}}}, {"quantity": "the energy of the change from the bare film, against free O2 at 0 K, in eV for each (O added as a peroxide)", "methods_and_checks": ["Single points, in VASP unless another code is named, on r²SCAN+rVV10 structures that the learned potential PET-MAD searched, at 0 K with static nuclei. One-shot HSE06 is HSE06's energy and levels on r²SCAN+rVV10's orbitals, without self-consistency. It hasn't been checked against measurements. A search with twice the effort, from another seed, found a lower form, by over 0.02 J/m², in 3 of 34 films with an ending or moved ions that keep their phase. The largest gain was 0.09 J/m², or 8% of their mean surface energy. The records give the forms so found, but a film with no such start may have missed as much."], "members": [{"member": "1 × (O added as a peroxide) on each face", "note": "The bare film that its change counts from is only metastable, 0.04 J/m² over one that has left the phase, in r²SCAN+rVV10.", "r²SCAN+rVV10": -0.054, "r²SCAN": 0.073, "PBEsol": -0.081, "LDA": -0.396, "one-shot HSE06": 0.254, "HSE06": 0.246}, {"member": "2 × (O added as a peroxide) on each face", "note": "The bare film that its change counts from is only metastable, 0.04 J/m² over one that has left the phase, in r²SCAN+rVV10.", "r²SCAN+rVV10": 0.304, "r²SCAN": 0.413, "PBEsol": 0.234, "LDA": -0.069, "one-shot HSE06": 0.539, "HSE06": 0.53}], "agreement": {"margin": 0.03, "all methods": {"on_each_member's_sign": {"agree": 0, "disagree": 2}, "on_each_pair's_order": {"agree": 1, "disagree": 0}}, "r²SCAN against r²SCAN+rVV10": {"on_each_member's_sign": {"agree": 1, "disagree": 1}, "on_each_pair's_order": {"agree": 1, "disagree": 0}, "mean_difference": 0.118, "mean_absolute_difference_as_percent_of_the_mean_size": 65.9, "mean_absolute_difference_in_changes_between_members_as_percent_of_their_mean_size": 5.0}, "PBEsol against r²SCAN+rVV10": {"on_each_member's_sign": {"agree": 2, "disagree": 0}, "on_each_pair's_order": {"agree": 1, "disagree": 0}, "mean_difference": -0.0485, "mean_absolute_difference_as_percent_of_the_mean_size": 27.1, "mean_absolute_difference_in_changes_between_members_as_percent_of_their_mean_size": 12.0}, "LDA against r²SCAN+rVV10": {"on_each_member's_sign": {"agree": 1, "disagree": 1}, "on_each_pair's_order": {"agree": 1, "disagree": 0}, "mean_difference": -0.358, "mean_absolute_difference_as_percent_of_the_mean_size": 199.7, "mean_absolute_difference_in_changes_between_members_as_percent_of_their_mean_size": 8.7}, "one-shot HSE06 against r²SCAN+rVV10": {"on_each_member's_sign": {"agree": 1, "disagree": 1}, "on_each_pair's_order": {"agree": 1, "disagree": 0}, "mean_difference": 0.272, "mean_absolute_difference_as_percent_of_the_mean_size": 151.7, "mean_absolute_difference_in_changes_between_members_as_percent_of_their_mean_size": 20.4}, "HSE06 against r²SCAN+rVV10": {"on_each_member's_sign": {"agree": 1, "disagree": 1}, "on_each_pair's_order": {"agree": 1, "disagree": 0}, "mean_difference": 0.263, "mean_absolute_difference_as_percent_of_the_mean_size": 146.9, "mean_absolute_difference_in_changes_between_members_as_percent_of_their_mean_size": 20.7}}}]}